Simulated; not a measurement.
{"material": "WSi₂ on F-terminated diamond(110)", "family": "contacts to diamond", "design": {"semiconductor": "diamond", "face": "(110)", "contact": "WSi2", "termination": "F"}, "name": "WSi₂ on F-terminated diamond(110)", "semiconductor": "diamond", "semiconductor_face": "(110)", "contact": "WSi2", "contact_structure": "MoSi₂ type", "contact_space_group": "I4/mmm", "spin": "none, so any magnetic order is left out", "terminating_element": "F", "segregated_element": null, "method": "Periodic cells of alternating semiconductor and contact, each with two interfaces and its own orientation of the contact, which takes the strain. The learned potential PET-MAD chose each cell's endings and arrangement. Our DFT code then relaxed all but the semiconductor's middle in r²SCAN (PAW, 480 eV). A barrier joins r²SCAN's Fermi level to the bulk's HSE06 band edges through the electrostatic potential in that middle, with spin–orbit coupling in the valence edge. It and the interface energy are means of the cell's two interfaces. The interface energy is against the bulk semiconductor and the strained contact, whose strain energy is the learned potential's, at the chemical potentials given, which are in the middle of any range that is left free, and against the pure element for any added atoms. That with no reservoir has each cell at the potentials that favour it least, of those that the two crystals allow. A relaxation has settled once its forces are under 0.12 eV/Å and the next step promises under 0.03 eV, or once they are under 0.35 eV/Å and two steps have gained under 0.03 eV.", "check_against_measurements": {"summary": "This method failed its comparison with measurements on such contacts. Against published hole barriers of 38 contacts on bare or terminated diamond, it was 0.62 eV off (root mean square), and 0.31 eV too high on average. The difference between two contacts or terminations was 0.66 eV off, which ties with the 0.67 eV of predicting none. Compounds and interface energies are unchecked. That comparison came before terminated faces were made to keep their order, and a rerun of most of those cases was no better. The calculated gap is 5.30 eV, against a measured 5.47 (as quoted by Baumann and Nemanich, Journal of Applied Physics 83, 2072, 1998). So these values are this method's, and aren't known to be a real contact's.", "properties": {}}, "notes": ["the interface energy includes the added atoms' binding, against their own gas or crystal, so it can be negative", "every interface is clean and at 0 K; the search lets the outer 3 to 4 Å of each crystal mix, which for a reactive metal can take up most or all of the contact, as that may be only 11 Å thick", "the search is short and can miss the lowest arrangement, and the barriers have no image lowering or band bending", "the k-mesh is shifted to leave out the zone's centre, so states at a band's very edge aren't sampled; a negative barrier means that the Fermi level lies in the band, and its size is rough", "VASP supplied the band edges' small steps from the k-mesh to the true extrema, and the spin–orbit shift", "each face has one terminating atom for each of its outer atoms, and the search favoured arrangements that keep that layer on it under the contact"], "electron_barrier_eV": 1.51, "hole_barrier_eV": 3.78, "hse06_band_gap_eV": 5.3, "interface_energy_J_per_m2": -2.38, "interface_energy_with_no_reservoir_J_per_m2": -2.38, "values_are": "means over the cells", "cells_without_a_result": 0, "barrier_standard_error_eV": 0.14, "barrier_standard_error_is": "from these cells' scatter", "chemical_potentials_against_the_elements_eV": {"C": 0.0, "W": -0.47, "Si": -0.23}, "cells": [{"contact_face": "(001)", "contact_strains_percent": [5.2, -0.8], "area_angstrom2": 53.8, "formula": "C156F24Si40W20", "electron_barrier_eV": 1.09, "hole_barrier_eV": 4.2, "interface_energy_J_per_m2": -2.21, "k_mesh": [4, 4, 1], "largest_force_eV_per_angstrom": 0.211, "relaxation_settled": true, "thickest_mixed_layer_angstrom": 0.0, "contact_atoms": 60, "contact_atoms_over_3.6_angstrom_from_the_semiconductors": 60, "structure_from_the_learned_potential": {"lattice_angstrom": [[0.0, 7.121, 0.0], [-7.553, 0.0, 0.0], [2.22, -0.275, 37.313]], "species": ["Si", "Si", "Si", "Si", "Si", "W", "W", "W", "W", "W", "Si", "Si", "Si", "Si", "Si", "F", "F", "F", "F", "F", "F", "F", "F", "F", "F", "F", "F", "C", "C", "C", "C", "C", "C", "C", "C", "C", "C", "C", "C", "C", "C", "C", "C", "C", "C", "C", "C", "C", "C", "C", "C", "C", "C", "C", "C", "C", "C", "C", "C", "C", "C", "C", "C", "C", "C", "C", "C", "C", "C", "C", "C", "C", "C", "C", "C", "C", "C", "C", "C", "C", "C", "C", "C", "C", "C", "C", "C", "C", "C", "C", "C", "C", "C", "C", "C", "C", "C", "C", "C", "C", "C", "C", "C", "C", "C", "C", "C", "C", "C", "C", "C", "C", "C", "C", "C", "C", "C", "C", "C", "C", "C", "C", "C", "C", "C", "C", "C", "C", "C", "C", "C", "C", "C", "C", "C", "C", "C", "C", "C", "C", "C", "C", "C", "C", "C", "C", "C", "C", "C", "C", "C", "C", "C", "C", "C", "C", "C", "C", "C", "C", "C", "C", "C", "C", "C", "C", "C", "C", "C", "C", "C", "C", "C", "C", "C", "C", "C", "C", "C", "C", "C", "C", "C", "F", "F", "F", "F", "F", "F", "F", "F", "F", "F", "F", "F", "Si", "Si", "Si", "Si", "Si", "W", "W", "W", "W", "W", "Si", "Si", "Si", "Si", "Si", "Si", "Si", "Si", "Si", "Si", "W", "W", "W", "W", "W", "Si", "Si", "Si", "Si", "Si", "Si", "Si", "Si", "Si", "Si", "W", "W", "W", "W", "W", "Si", "Si", "Si", "Si", "Si"], "cartesian_positions_angstrom": [[-4.425, 3.734, -14.782], [-5.937, 6.582, -14.781], [-2.916, 0.883, -14.781], [0.105, 2.308, -14.782], [-1.405, 5.158, -14.781], [-5.182, 1.6, -13.516], [-6.692, 4.447, -13.513], [-2.163, 3.022, -13.514], [-3.672, 5.87, -13.511], [-0.652, 0.174, -13.511], [0.108, 2.312, -12.323], [-1.401, 5.152, -12.321], [-4.426, 3.732, -12.318], [-5.932, 6.591, -12.324], [-2.918, 0.886, -12.32], [-5.039, 3.083, -9.371], [-2.528, 6.633, -9.361], [-2.513, 3.089, -9.375], [-0.006, 6.645, -9.376], [-7.563, 3.068, -9.357], [-5.024, 6.631, -9.368], [-1.27, 1.368, -9.367], [-6.312, 4.93, -9.373], [-3.772, 4.93, -9.374], [-3.768, 1.373, -9.368], [-1.251, 4.93, -9.355], [-6.287, 1.372, -9.373], [-0.001, 0.028, -8.117], [-5.037, 3.593, -8.117], [-7.551, 3.583, -8.109], [-1.255, 4.419, -8.108], [-5.033, 0.027, -8.118], [-6.298, 4.425, -8.12], [-1.263, 0.862, -8.111], [-2.517, 3.589, -8.118], [-3.774, 0.863, -8.113], [-6.292, 0.858, -8.121], [-2.517, 0.026, -8.107], [-3.774, 4.423, -8.117], [-7.556, 6.218, -6.915], [-6.296, 5.354, -6.919], [-5.033, 2.662, -6.916], [-3.777, 1.794, -6.915], [-1.257, 1.794, -6.912], [-1.259, 5.355, -6.913], [-5.035, 6.216, -6.919], [-2.519, 2.654, -6.918], [-2.519, 6.217, -6.913], [-7.553, 2.656, -6.909], [-3.776, 5.355, -6.914], [-6.293, 1.796, -6.921], [-0.001, 0.003, -5.659], [-2.512, 3.563, -5.662], [-6.298, 4.451, -5.657], [-1.256, 4.453, -5.656], [-1.26, 0.891, -5.656], [-3.777, 0.891, -5.662], [-2.518, 7.121, -5.658], [-5.04, 3.561, -5.66], [-3.777, 4.446, -5.66], [-5.033, -0.002, -5.661], [-7.557, 3.56, -5.655], [-6.292, 0.89, -5.659], [-7.554, 6.232, -4.406], [-2.518, 2.668, -4.404], [-1.26, 5.342, -4.404], [-6.294, 5.342, -4.404], [-5.033, 2.673, -4.406], [-1.259, 1.778, -4.401], [-6.294, 1.783, -4.403], [-2.519, 6.231, -4.402], [-3.778, 1.776, -4.404], [-5.038, 6.234, -4.404], [-7.556, 2.671, -4.404], [-3.778, 5.341, -4.404], [0.0, 0.0, -3.147], [-1.259, 4.451, -3.147], [0.0, 3.561, -3.147], [-1.259, 0.89, -3.147], [-5.036, 0.0, -3.147], [-6.294, 4.451, -3.147], [-5.036, 3.561, -3.147], [-6.294, 0.89, -3.147], [-2.518, 0.0, -3.147], [-3.777, 4.451, -3.147], [-2.518, 3.561, -3.147], [-3.777, 0.89, -3.147], [-6.294, 1.78, -1.888], [0.0, 6.231, -1.888], [-6.294, 5.341, -1.888], [0.0, 2.67, -1.888], [-3.777, 1.78, -1.888], [-5.036, 6.231, -1.888], [-3.777, 5.341, -1.888], [-5.036, 2.67, -1.888], [-1.259, 1.78, -1.888], [-2.518, 6.231, -1.888], [-1.259, 5.341, -1.888], [-2.518, 2.67, -1.888], [-5.036, 3.561, -0.629], [-6.294, 0.89, -0.629], [-5.036, 0.0, -0.629], [-6.294, 4.451, -0.629], [-2.518, 3.561, -0.629], [-3.777, 0.89, -0.629], [-2.518, 0.0, -0.629], [-3.777, 4.451, -0.629], [0.0, 3.561, -0.629], [-1.259, 0.89, -0.629], [0.0, 0.0, -0.629], [-1.259, 4.451, -0.629], [-3.777, 5.341, 0.629], [-5.036, 2.67, 0.629], [-3.777, 1.78, 0.629], [-5.036, 6.231, 0.629], [-1.259, 5.341, 0.629], [-2.518, 2.67, 0.629], [-1.259, 1.78, 0.629], [-2.518, 6.231, 0.629], [-6.294, 5.341, 0.629], [-7.553, 2.67, 0.629], [-6.294, 1.78, 0.629], [-7.553, 6.231, 0.629], [-2.518, 0.0, 1.888], [-3.777, 4.451, 1.888], [-2.518, 3.561, 1.888], [-3.777, 0.89, 1.888], [0.0, 0.0, 1.888], [-1.259, 4.451, 1.888], [0.0, 3.561, 1.888], [-1.259, 0.89, 1.888], [-5.036, 0.0, 1.888], [-6.294, 4.451, 1.888], [-5.036, 3.561, 1.888], [-6.294, 0.89, 1.888], [-1.259, 1.78, 3.147], [-2.518, 6.231, 3.147], [-1.259, 5.341, 3.147], [-2.518, 2.67, 3.147], [-6.294, 1.78, 3.147], [-7.553, 6.231, 3.147], [-6.294, 5.341, 3.147], [-7.553, 2.67, 3.147], [-3.777, 1.78, 3.147], [-5.036, 6.231, 3.147], [-3.777, 5.341, 3.147], [-5.036, 2.67, 3.147], [-1.256, 4.452, 4.399], [-3.771, 0.891, 4.4], [-7.551, 3.563, 4.399], [-1.256, 0.89, 4.402], [-7.553, 0.002, 4.401], [-3.774, 4.447, 4.397], [-2.514, 3.564, 4.401], [-5.032, 0.002, 4.405], [-5.033, 3.563, 4.397], [-2.513, 0.001, 4.4], [-6.294, 0.892, 4.402], [-6.29, 4.449, 4.399], [-6.292, 5.357, 5.654], [-2.515, 2.656, 5.656], [-5.029, 2.658, 5.654], [-1.254, 5.36, 5.652], [-3.771, 5.351, 5.654], [0.001, 6.221, 5.661], [-7.554, 2.657, 5.655], [-3.773, 1.794, 5.658], [-5.029, 6.221, 5.663], [-6.289, 1.794, 5.664], [-2.512, 6.22, 5.655], [-1.26, 1.791, 5.655], [-1.252, 4.428, 6.846], [-7.547, 3.588, 6.849], [-5.028, 3.59, 6.854], [-7.545, 0.031, 6.862], [-3.767, 0.864, 6.851], [-6.284, 4.426, 6.855], [-3.767, 4.422, 6.853], [-2.506, 3.588, 6.856], [-5.026, 0.027, 6.857], [-1.252, 0.864, 6.859], [-6.287, 0.866, 6.862], [-2.51, 0.028, 6.855], [-5.033, 3.07, 8.1], [-1.258, 4.945, 8.099], [-7.551, 6.633, 8.112], [0.002, 3.076, 8.108], [-3.769, 1.385, 8.101], [-3.775, 4.936, 8.109], [-1.256, 1.368, 8.123], [-2.514, 6.645, 8.113], [-2.502, 3.093, 8.122], [-6.288, 4.927, 8.116], [-6.288, 1.366, 8.119], [-5.019, 6.638, 8.114], [-4.474, 4.174, 11.055], [-7.497, 2.758, 11.056], [-2.966, 1.321, 11.055], [-5.98, 7.023, 11.05], [-1.452, 5.596, 11.053], [-5.231, 2.039, 12.24], [-3.72, 6.312, 12.243], [-0.696, 0.616, 12.24], [-2.21, 3.464, 12.242], [-6.739, 4.89, 12.243], [-5.981, 7.024, 13.513], [-1.45, 5.599, 13.513], [-2.96, 1.325, 13.512], [-7.493, 2.75, 13.512], [-4.472, 4.173, 13.513], [-0.692, 0.61, 14.793], [-6.735, 4.884, 14.794], [-5.224, 2.034, 14.795], [-3.713, 6.307, 14.796], [-2.203, 3.459, 14.793], [-2.959, 1.323, 16.085], [-1.448, 5.596, 16.086], [-7.491, 2.748, 16.085], [-5.98, 7.02, 16.086], [-4.47, 4.172, 16.086], [-0.691, 0.611, 17.358], [-6.734, 4.883, 17.358], [-5.224, 2.035, 17.358], [-3.713, 6.308, 17.358], [-2.202, 3.46, 17.358], [-2.96, 1.323, 18.685], [-1.449, 5.595, 18.686], [-7.492, 2.747, 18.686], [-5.982, 7.019, 18.686], [-4.471, 4.171, 18.686], [-5.228, 2.036, 19.959], [-3.717, 6.309, 19.959], [-2.206, 3.461, 19.958], [-0.696, 0.612, 19.959], [-6.738, 4.884, 19.959], [-2.961, 1.324, 21.244], [-1.45, 5.596, 21.246], [-7.493, 2.747, 21.246], [-5.982, 7.02, 21.247], [-4.471, 4.172, 21.246]]}, "structure_relaxed_in_r2scan": {"lattice_angstrom": [[0.0, 7.121, 0.0], [-7.553, 0.0, 0.0], [2.228, -0.262, 38.322]], "species": ["Si", "Si", "Si", "Si", "Si", "W", "W", "W", "W", "W", "Si", "Si", "Si", "Si", "Si", "F", "F", "F", "F", "F", "F", "F", "F", "F", "F", "F", "F", "C", "C", "C", "C", "C", "C", "C", "C", "C", "C", "C", "C", "C", "C", "C", "C", "C", "C", "C", "C", "C", "C", "C", "C", "C", "C", "C", "C", "C", "C", "C", "C", "C", "C", "C", "C", "C", "C", "C", "C", "C", "C", "C", "C", "C", "C", "C", "C", "C", "C", "C", "C", "C", "C", "C", "C", "C", "C", "C", "C", "C", "C", "C", "C", "C", "C", "C", "C", "C", "C", "C", "C", "C", "C", "C", "C", "C", "C", "C", "C", "C", "C", "C", "C", "C", "C", "C", "C", "C", "C", "C", "C", "C", "C", "C", "C", "C", "C", "C", "C", "C", "C", "C", "C", "C", "C", "C", "C", "C", "C", "C", "C", "C", "C", "C", "C", "C", "C", "C", "C", "C", "C", "C", "C", "C", "C", "C", "C", "C", "C", "C", "C", "C", "C", "C", "C", "C", "C", "C", "C", "C", "C", "C", "C", "C", "C", "C", "C", "C", "C", "C", "C", "C", "C", "C", "C", "F", "F", "F", "F", "F", "F", "F", "F", "F", "F", "F", "F", "Si", "Si", "Si", "Si", "Si", "W", "W", "W", "W", "W", "Si", "Si", "Si", "Si", "Si", "Si", "Si", "Si", "Si", "Si", "W", "W", "W", "W", "W", "Si", "Si", "Si", "Si", "Si", "Si", "Si", "Si", "Si", "Si", "W", "W", "W", "W", "W", "Si", "Si", "Si", "Si", "Si"], "cartesian_positions_angstrom": [[-4.432, 3.724, -15.35], [-5.942, 6.573, -15.349], [-2.923, 0.877, -15.35], [0.099, 2.3, -15.349], [-1.413, 5.149, -15.35], [-5.189, 1.588, -14.074], [-6.7, 4.436, -14.074], [-2.167, 3.012, -14.074], [-3.678, 5.861, -14.075], [-0.656, 0.164, -14.075], [0.098, 2.299, -12.867], [-1.411, 5.149, -12.868], [-4.435, 3.726, -12.869], [-5.946, 6.572, -12.867], [-2.92, 0.875, -12.867], [-5.033, 3.084, -9.367], [-2.518, 6.639, -9.368], [-2.505, 3.09, -9.369], [0.002, 6.647, -9.364], [-7.548, 3.086, -9.367], [-5.033, 6.646, -9.368], [-1.271, 1.378, -9.363], [-6.298, 4.93, -9.364], [-3.772, 4.928, -9.361], [-3.781, 1.375, -9.362], [-1.266, 4.93, -9.362], [-6.291, 1.371, -9.362], [-0.003, 0.028, -8.12], [-5.036, 3.589, -8.123], [-7.551, 3.586, -8.122], [-1.256, 4.423, -8.12], [-5.034, 0.029, -8.125], [-6.295, 4.424, -8.122], [-1.262, 0.865, -8.123], [-2.515, 3.591, -8.124], [-3.775, 0.864, -8.122], [-6.295, 0.861, -8.121], [-2.518, 0.025, -8.126], [-3.776, 4.423, -8.119], [-7.553, 6.218, -6.922], [-6.294, 5.354, -6.923], [-5.035, 2.659, -6.923], [-3.776, 1.794, -6.924], [-1.259, 1.794, -6.923], [-1.26, 5.354, -6.924], [-5.035, 6.219, -6.926], [-2.517, 2.659, -6.926], [-2.519, 6.218, -6.924], [-7.552, 2.656, -6.923], [-3.778, 5.352, -6.92], [-6.292, 1.793, -6.924], [0.0, 0.003, -5.666], [-2.514, 3.562, -5.667], [-6.298, 4.451, -5.665], [-1.257, 4.453, -5.665], [-1.259, 0.891, -5.665], [-3.777, 0.889, -5.668], [-2.518, 7.122, -5.665], [-5.038, 3.563, -5.665], [-3.776, 4.447, -5.664], [-5.035, 0.0, -5.667], [-7.555, 3.56, -5.665], [-6.293, 0.891, -5.666], [-7.553, 6.232, -4.408], [-2.52, 2.672, -4.408], [-1.259, 5.342, -4.405], [-6.294, 5.341, -4.406], [-5.033, 2.671, -4.407], [-1.261, 1.782, -4.406], [-6.292, 1.781, -4.406], [-2.519, 6.231, -4.406], [-3.776, 1.778, -4.408], [-5.036, 6.233, -4.407], [-7.553, 2.669, -4.406], [-3.778, 5.341, -4.407], [0.0, 0.0, -3.147], [-1.259, 4.451, -3.147], [0.0, 3.561, -3.147], [-1.259, 0.89, -3.147], [-5.036, 0.0, -3.147], [-6.294, 4.451, -3.147], [-5.036, 3.561, -3.147], [-6.294, 0.89, -3.147], [-2.518, 0.0, -3.147], [-3.777, 4.451, -3.147], [-2.518, 3.561, -3.147], [-3.777, 0.89, -3.147], [-6.294, 1.78, -1.888], [0.0, 6.231, -1.888], [-6.294, 5.341, -1.888], [0.0, 2.67, -1.888], [-3.777, 1.78, -1.888], [-5.036, 6.231, -1.888], [-3.777, 5.341, -1.888], [-5.036, 2.67, -1.888], [-1.259, 1.78, -1.888], [-2.518, 6.231, -1.888], [-1.259, 5.341, -1.888], [-2.518, 2.67, -1.888], [-5.036, 3.561, -0.629], [-6.294, 0.89, -0.629], [-5.036, 0.0, -0.629], [-6.294, 4.451, -0.629], [-2.518, 3.561, -0.629], [-3.777, 0.89, -0.629], [-2.518, 0.0, -0.629], [-3.777, 4.451, -0.629], [0.0, 3.561, -0.629], [-1.259, 0.89, -0.629], [0.0, 0.0, -0.629], [-1.259, 4.451, -0.629], [-3.777, 5.341, 0.629], [-5.036, 2.67, 0.629], [-3.777, 1.78, 0.629], [-5.036, 6.231, 0.629], [-1.259, 5.341, 0.629], [-2.518, 2.67, 0.629], [-1.259, 1.78, 0.629], [-2.518, 6.231, 0.629], [-6.294, 5.341, 0.629], [-7.553, 2.67, 0.629], [-6.294, 1.78, 0.629], [-7.553, 6.231, 0.629], [-2.518, 0.0, 1.888], [-3.777, 4.451, 1.888], [-2.518, 3.561, 1.888], [-3.777, 0.89, 1.888], [0.0, 0.0, 1.888], [-1.259, 4.451, 1.888], [0.0, 3.561, 1.888], [-1.259, 0.89, 1.888], [-5.036, 0.0, 1.888], [-6.294, 4.451, 1.888], [-5.036, 3.561, 1.888], [-6.294, 0.89, 1.888], [-1.259, 1.78, 3.147], [-2.518, 6.231, 3.147], [-1.259, 5.341, 3.147], [-2.518, 2.67, 3.147], [-6.294, 1.78, 3.147], [-7.553, 6.231, 3.147], [-6.294, 5.341, 3.147], [-7.553, 2.67, 3.147], [-3.777, 1.78, 3.147], [-5.036, 6.231, 3.147], [-3.777, 5.341, 3.147], [-5.036, 2.67, 3.147], [-1.258, 4.451, 4.406], [-3.778, 0.889, 4.405], [-7.554, 3.56, 4.406], [-1.257, 0.89, 4.406], [-7.553, -0.002, 4.407], [-3.777, 4.449, 4.404], [-2.516, 3.561, 4.406], [-5.037, -0.0, 4.406], [-5.036, 3.561, 4.406], [-2.517, 0.002, 4.405], [-6.295, 0.89, 4.406], [-6.295, 4.45, 4.405], [-6.294, 5.356, 5.66], [-2.518, 2.658, 5.664], [-5.034, 2.658, 5.663], [-1.259, 5.357, 5.661], [-3.775, 5.353, 5.661], [0.0, 6.22, 5.667], [-7.552, 2.656, 5.663], [-3.776, 1.792, 5.663], [-5.034, 6.219, 5.663], [-6.292, 1.792, 5.664], [-2.518, 6.22, 5.664], [-1.259, 1.793, 5.664], [-1.257, 4.424, 6.856], [-7.552, 3.589, 6.858], [-5.036, 3.591, 6.861], [-7.552, 0.027, 6.867], [-3.776, 0.861, 6.86], [-6.295, 4.426, 6.859], [-3.776, 4.425, 6.862], [-2.516, 3.59, 6.86], [-5.035, 0.028, 6.861], [-1.258, 0.863, 6.863], [-6.294, 0.862, 6.863], [-2.516, 0.028, 6.864], [-5.041, 3.089, 8.106], [-1.258, 4.93, 8.098], [-7.548, 6.64, 8.11], [0.004, 3.088, 8.102], [-3.771, 1.368, 8.102], [-3.773, 4.937, 8.102], [-1.263, 1.365, 8.107], [-2.521, 6.646, 8.107], [-2.515, 3.086, 8.104], [-6.294, 4.928, 8.103], [-6.289, 1.367, 8.106], [-5.038, 6.642, 8.103], [-4.471, 4.175, 11.464], [-7.491, 2.749, 11.463], [-2.96, 1.325, 11.461], [-5.981, 7.024, 11.463], [-1.452, 5.602, 11.462], [-5.226, 2.039, 12.664], [-3.715, 6.31, 12.664], [-0.694, 0.614, 12.667], [-2.204, 3.461, 12.664], [-6.738, 4.888, 12.664], [-5.983, 7.023, 13.941], [-1.449, 5.598, 13.94], [-2.96, 1.326, 13.94], [-7.493, 2.751, 13.941], [-4.471, 4.175, 13.941], [-0.695, 0.614, 15.221], [-6.737, 4.887, 15.221], [-5.226, 2.038, 15.22], [-3.716, 6.312, 15.22], [-2.206, 3.463, 15.22], [-2.961, 1.326, 16.512], [-1.45, 5.599, 16.512], [-7.492, 2.751, 16.512], [-5.982, 7.023, 16.512], [-4.471, 4.175, 16.512], [-0.695, 0.614, 17.779], [-6.738, 4.887, 17.779], [-5.227, 2.038, 17.779], [-3.716, 6.311, 17.779], [-2.205, 3.462, 17.779], [-2.96, 1.326, 19.13], [-1.45, 5.599, 19.13], [-7.493, 2.751, 19.13], [-5.982, 7.024, 19.13], [-4.471, 4.175, 19.13], [-5.226, 2.038, 20.398], [-3.716, 6.311, 20.398], [-2.205, 3.463, 20.398], [-0.694, 0.614, 20.398], [-6.737, 4.887, 20.398], [-2.961, 1.327, 21.689], [-1.45, 5.599, 21.688], [-7.492, 2.75, 21.688], [-5.981, 7.023, 21.688], [-4.472, 4.175, 21.688]]}}, {"contact_face": "(101)", "contact_strains_percent": [3.3, -4.0], "area_angstrom2": 53.8, "formula": "C192F24Si40W20", "electron_barrier_eV": 1.62, "hole_barrier_eV": 3.67, "interface_energy_J_per_m2": -2.43, "k_mesh": [4, 4, 1], "largest_force_eV_per_angstrom": 0.281, "relaxation_settled": true, "thickest_mixed_layer_angstrom": 0.0, "contact_atoms": 60, "contact_atoms_over_3.6_angstrom_from_the_semiconductors": 60, "structure_from_the_learned_potential": {"lattice_angstrom": [[5.035, 3.561, 0.0], [-5.035, 7.121, 0.0], [2.715, -1.637, 41.372]], "species": ["Si", "Si", "Si", "Si", "Si", "Si", "Si", "Si", "W", "W", "W", "W", "Si", "Si", "Si", "Si", "F", "F", "F", "F", "F", "F", "F", "F", "F", "F", "F", "F", "C", "C", "C", "C", "C", "C", "C", "C", "C", "C", "C", "C", "C", "C", "C", "C", "C", "C", "C", "C", "C", "C", "C", "C", "C", "C", "C", "C", "C", "C", "C", "C", "C", "C", "C", "C", "C", "C", "C", "C", "C", "C", "C", "C", "C", "C", "C", "C", "C", "C", "C", "C", "C", "C", "C", "C", "C", "C", "C", "C", "C", "C", "C", "C", "C", "C", "C", "C", "C", "C", "C", "C", "C", "C", "C", "C", "C", "C", "C", "C", "C", "C", "C", "C", "C", "C", "C", "C", "C", "C", "C", "C", "C", "C", "C", "C", "C", "C", "C", "C", "C", "C", "C", "C", "C", "C", "C", "C", "C", "C", "C", "C", "C", "C", "C", "C", "C", "C", "C", "C", "C", "C", "C", "C", "C", "C", "C", "C", "C", "C", "C", "C", "C", "C", "C", "C", "C", "C", "C", "C", "C", "C", "C", "C", "C", "C", "C", "C", "C", "C", "C", "C", "C", "C", "C", "C", "C", "C", "C", "C", "C", "C", "C", "C", "C", "C", "C", "C", "C", "C", "C", "C", "C", "C", "C", "C", "C", "C", "C", "C", "C", "C", "C", "C", "C", "C", "C", "C", "C", "C", "C", "C", "F", "F", "F", "F", "F", "F", "F", "F", "F", "F", "F", "F", "Si", "Si", "Si", "Si", "W", "W", "W", "W", "Si", "Si", "Si", "Si", "Si", "Si", "Si", "Si", "W", "W", "W", "W", "Si", "Si", "Si", "Si", "Si", "Si", "Si", "Si", "W", "W", "W", "W", "Si", "Si", "Si", "Si", "Si", "Si", "Si", "Si", "W", "W", "W", "W"], "cartesian_positions_angstrom": [[-0.754, 8.498, -16.689], [-3.274, 6.717, -16.688], [0.504, 4.047, -16.689], [3.023, 5.827, -16.688], [1.938, 2.02, -15.674], [0.678, 6.471, -15.673], [-1.841, 4.691, -15.673], [4.455, 3.801, -15.672], [-1.654, 7.097, -14.787], [-0.393, 2.647, -14.787], [2.123, 4.426, -14.787], [0.863, 8.878, -14.786], [2.331, 6.808, -13.793], [-0.194, 5.039, -13.791], [-3.968, 7.705, -13.79], [-1.449, 9.482, -13.788], [1.251, 8.428, -10.618], [1.268, 1.297, -10.622], [-1.262, 8.416, -10.617], [-0.004, 10.275, -10.616], [2.514, 3.149, -10.623], [-0.001, 6.714, -10.623], [-1.266, 4.846, -10.605], [1.258, 4.862, -10.642], [-2.514, 6.703, -10.63], [2.512, 6.717, -10.616], [3.771, 4.871, -10.629], [0.002, 3.151, -10.626], [-3.779, 5.363, -9.367], [2.523, 2.651, -9.371], [2.512, 6.205, -9.369], [-1.257, 1.813, -9.377], [1.268, 1.807, -9.373], [-1.259, 5.368, -9.369], [-0.004, 9.766, -9.364], [-0.001, 6.202, -9.374], [-1.263, 8.929, -9.371], [-2.519, 6.206, -9.378], [0.006, 2.648, -9.373], [1.255, 5.362, -9.37], [1.26, 7.992, -8.165], [2.521, 3.578, -8.169], [-0.002, 0.016, -8.166], [-2.512, 3.575, -8.17], [-1.254, 4.444, -8.166], [-3.777, 7.998, -8.168], [0.002, 3.58, -8.171], [0.002, 7.134, -8.169], [3.778, 4.44, -8.176], [-1.258, 7.998, -8.171], [-2.518, 7.137, -8.173], [1.26, 4.436, -8.17], [3.775, 5.343, -6.912], [-3.785, 5.346, -6.913], [2.519, 6.23, -6.911], [-2.521, 6.229, -6.911], [-0.007, 6.227, -6.91], [1.254, 5.344, -6.915], [0.001, 2.671, -6.912], [-0.003, 9.79, -6.913], [-1.256, 8.904, -6.909], [1.261, 1.783, -6.912], [2.519, 2.67, -6.911], [-1.263, 5.346, -6.909], [3.778, 4.454, -5.656], [-5.035, 7.124, -5.655], [2.518, 3.568, -5.651], [-1.256, 4.451, -5.658], [-3.773, 8.011, -5.661], [-0.002, 7.12, -5.655], [-2.52, 3.561, -5.663], [-2.517, 7.123, -5.656], [1.258, 8.012, -5.659], [1.261, 4.454, -5.655], [-1.258, 8.012, -5.656], [0.003, 3.566, -5.657], [1.261, 1.778, -4.401], [0.003, 2.673, -4.399], [-1.254, 8.909, -4.399], [2.519, 2.672, -4.404], [-2.518, 6.234, -4.4], [-3.778, 5.343, -4.404], [0.007, 9.795, -4.4], [1.258, 5.343, -4.402], [-1.259, 1.78, -4.397], [-0.002, 6.23, -4.398], [2.518, 6.234, -4.403], [-1.263, 5.341, -4.399], [-2.518, 7.121, -3.147], [1.259, 8.011, -3.147], [2.518, 3.561, -3.147], [-3.777, 8.011, -3.147], [0.0, 3.561, -3.147], [3.777, 4.451, -3.147], [0.0, 7.121, -3.147], [-1.259, 4.451, -3.147], [0.0, 0.0, -3.147], [-1.259, 8.011, -3.147], [-2.518, 3.561, -3.147], [1.259, 4.451, -3.147], [-1.259, 8.902, -1.888], [-2.518, 6.231, -1.888], [3.777, 5.341, -1.888], [2.518, 2.67, -1.888], [1.259, 5.341, -1.888], [0.0, 2.67, -1.888], [-3.777, 5.341, -1.888], [0.0, 6.231, -1.888], [1.259, 1.78, -1.888], [0.0, 9.792, -1.888], [-1.259, 5.341, -1.888], [2.518, 6.231, -1.888], [0.0, 0.0, -0.629], [-1.259, 8.011, -0.629], [0.0, 3.561, -0.629], [3.777, 4.451, -0.629], [-2.518, 3.561, -0.629], [1.259, 4.451, -0.629], [-2.518, 7.121, -0.629], [1.259, 8.011, -0.629], [2.518, 3.561, -0.629], [1.259, 0.89, -0.629], [0.0, 7.121, -0.629], [-1.259, 4.451, -0.629], [1.259, 1.78, 0.629], [0.0, 9.792, 0.629], [1.259, 5.341, 0.629], [0.0, 2.67, 0.629], [-1.259, 5.341, 0.629], [2.518, 6.231, 0.629], [-1.259, 8.902, 0.629], [-2.518, 6.231, 0.629], [-1.259, 1.78, 0.629], [2.518, 2.67, 0.629], [-3.777, 5.341, 0.629], [0.0, 6.231, 0.629], [2.518, 3.561, 1.888], [1.259, 0.89, 1.888], [-2.518, 3.561, 1.888], [1.259, 4.451, 1.888], [0.0, 7.121, 1.888], [-1.259, 4.451, 1.888], [0.0, 0.0, 1.888], [-1.259, 8.011, 1.888], [0.0, 3.561, 1.888], [3.777, 4.451, 1.888], [-2.518, 7.121, 1.888], [1.259, 8.011, 1.888], [-1.259, 1.78, 3.147], [2.518, 2.67, 3.147], [-1.259, 5.341, 3.147], [2.518, 6.231, 3.147], [-3.777, 5.341, 3.147], [0.0, 6.231, 3.147], [1.259, 1.78, 3.147], [0.0, 9.792, 3.147], [1.259, 5.341, 3.147], [0.0, 2.67, 3.147], [-1.259, 8.902, 3.147], [-2.518, 6.231, 3.147], [1.256, 8.014, 4.404], [-0.002, 7.117, 4.4], [-1.262, 8.012, 4.401], [-3.781, 8.013, 4.401], [-0.002, 3.558, 4.397], [-1.259, 4.452, 4.397], [-0.008, 0.003, 4.399], [-2.522, 7.12, 4.4], [1.256, 4.451, 4.402], [2.515, 3.561, 4.401], [-2.519, 3.562, 4.403], [3.769, 4.457, 4.396], [-3.784, 5.347, 5.656], [-0.005, 9.796, 5.657], [-1.26, 5.338, 5.658], [-2.52, 6.229, 5.655], [-0.001, 6.229, 5.662], [1.256, 1.777, 5.659], [0.001, 2.671, 5.657], [2.509, 2.669, 5.655], [1.26, 5.339, 5.658], [-1.263, 8.904, 5.657], [-1.26, 1.78, 5.656], [2.515, 6.229, 5.657], [1.26, 8.014, 6.91], [-0.001, 7.128, 6.914], [-1.262, 8.01, 6.914], [-2.519, 7.12, 6.914], [-1.259, 4.45, 6.915], [-2.518, 3.562, 6.915], [-5.039, 7.125, 6.914], [0.0, 3.563, 6.912], [1.262, 4.447, 6.912], [2.521, 3.56, 6.909], [3.776, 4.451, 6.91], [-3.78, 8.009, 6.914], [-2.516, 6.22, 8.175], [-1.261, 8.916, 8.172], [0.002, 6.22, 8.17], [-3.777, 5.356, 8.174], [0.0, 2.66, 8.169], [2.516, 6.214, 8.171], [1.258, 5.355, 8.172], [-1.257, 5.358, 8.174], [-1.258, 1.794, 8.169], [2.516, 2.659, 8.167], [-0.001, 9.779, 8.171], [1.259, 1.797, 8.172], [-1.26, 7.989, 9.375], [-2.516, 7.148, 9.372], [1.254, 7.985, 9.372], [-0.004, 7.148, 9.37], [-1.26, 4.425, 9.377], [0.001, 0.024, 9.379], [-2.522, 3.588, 9.367], [0.0, 3.586, 9.368], [3.777, 4.423, 9.374], [1.259, 4.422, 9.373], [2.518, 3.588, 9.365], [-3.776, 7.982, 9.368], [2.51, 6.627, 10.613], [-0.002, 6.63, 10.619], [-2.51, 6.638, 10.622], [-1.25, 8.5, 10.624], [-0.001, 3.066, 10.618], [1.261, 8.488, 10.629], [0.012, 10.2, 10.634], [-1.262, 4.919, 10.638], [3.768, 4.928, 10.632], [2.523, 3.076, 10.62], [1.252, 4.926, 10.626], [1.267, 1.369, 10.622], [1.234, 7.894, 13.8], [2.493, 3.45, 13.8], [-0.023, 1.664, 13.803], [-1.283, 6.119, 13.806], [-3.601, 6.724, 14.799], [0.176, 4.054, 14.8], [-1.082, 8.506, 14.802], [2.695, 5.833, 14.801], [1.621, 2.009, 15.688], [4.137, 3.79, 15.688], [-2.157, 4.679, 15.688], [0.362, 6.46, 15.688], [-1.985, 7.108, 16.701], [0.532, 8.889, 16.702], [1.791, 4.437, 16.702], [-0.726, 2.658, 16.702], [0.719, 0.612, 17.729], [-0.54, 5.063, 17.728], [3.236, 2.393, 17.73], [1.978, 6.843, 17.729], [-2.871, 5.688, 18.697], [0.905, 3.018, 18.698], [-0.354, 7.468, 18.698], [3.423, 4.798, 18.698], [-1.456, 3.685, 19.695], [-2.715, 8.136, 19.696], [1.061, 5.465, 19.695], [-0.197, 9.916, 19.695], [-0.012, 1.642, 20.693], [-1.271, 6.092, 20.692], [2.506, 3.422, 20.693], [1.247, 7.873, 20.692], [-3.603, 6.72, 21.689], [0.173, 4.049, 21.689], [-1.085, 8.5, 21.689], [2.691, 5.83, 21.689], [-2.187, 4.717, 22.686], [1.589, 2.046, 22.686], [0.331, 6.497, 22.686], [4.107, 3.826, 22.686], [-0.742, 2.671, 23.657], [-2.0, 7.122, 23.656], [1.776, 4.451, 23.656], [0.518, 8.902, 23.656]]}, "structure_relaxed_in_r2scan": {"lattice_angstrom": [[5.035, 3.561, 0.0], [-5.035, 7.121, 0.0], [2.719, -1.637, 41.747]], "species": ["Si", "Si", "Si", "Si", "Si", "Si", "Si", "Si", "W", "W", "W", "W", "Si", "Si", "Si", "Si", "F", "F", "F", "F", "F", "F", "F", "F", "F", "F", "F", "F", "C", "C", "C", "C", "C", "C", "C", "C", "C", "C", "C", "C", "C", "C", "C", "C", "C", "C", "C", "C", "C", "C", "C", "C", "C", "C", "C", "C", "C", "C", "C", "C", "C", "C", "C", "C", "C", "C", "C", "C", "C", "C", "C", "C", "C", "C", "C", "C", "C", "C", "C", "C", "C", "C", "C", "C", "C", "C", "C", "C", "C", "C", "C", "C", "C", "C", "C", "C", "C", "C", "C", "C", "C", "C", "C", "C", "C", "C", "C", "C", "C", "C", "C", "C", "C", "C", "C", "C", "C", "C", "C", "C", "C", "C", "C", "C", "C", "C", "C", "C", "C", "C", "C", "C", "C", "C", "C", "C", "C", "C", "C", "C", "C", "C", "C", "C", "C", "C", "C", "C", "C", "C", "C", "C", "C", "C", "C", "C", "C", "C", "C", "C", "C", "C", "C", "C", "C", "C", "C", "C", "C", "C", "C", "C", "C", "C", "C", "C", "C", "C", "C", "C", "C", "C", "C", "C", "C", "C", "C", "C", "C", "C", "C", "C", "C", "C", "C", "C", "C", "C", "C", "C", "C", "C", "C", "C", "C", "C", "C", "C", "C", "C", "C", "C", "C", "C", "C", "C", "C", "C", "C", "C", "F", "F", "F", "F", "F", "F", "F", "F", "F", "F", "F", "F", "Si", "Si", "Si", "Si", "W", "W", "W", "W", "Si", "Si", "Si", "Si", "Si", "Si", "Si", "Si", "W", "W", "W", "W", "Si", "Si", "Si", "Si", "Si", "Si", "Si", "Si", "W", "W", "W", "W", "Si", "Si", "Si", "Si", "Si", "Si", "Si", "Si", "W", "W", "W", "W"], "cartesian_positions_angstrom": [[-0.762, 8.509, -16.95], [-3.28, 6.728, -16.95], [0.496, 4.058, -16.95], [3.014, 5.838, -16.95], [1.934, 2.025, -15.903], [0.676, 6.476, -15.903], [-1.843, 4.695, -15.903], [4.451, 3.805, -15.902], [-1.647, 7.09, -15.039], [-0.389, 2.64, -15.039], [2.128, 4.42, -15.039], [0.87, 8.871, -15.039], [2.332, 6.803, -14.057], [-0.186, 5.025, -14.058], [-3.962, 7.694, -14.059], [-1.445, 9.474, -14.057], [1.252, 8.418, -10.624], [1.263, 1.306, -10.619], [-1.255, 8.427, -10.621], [-0.013, 10.266, -10.624], [2.52, 3.146, -10.622], [0.002, 6.711, -10.619], [-1.265, 4.857, -10.62], [1.261, 4.857, -10.614], [-2.518, 6.7, -10.624], [2.526, 6.716, -10.615], [3.777, 4.864, -10.621], [0.005, 3.143, -10.623], [-3.779, 5.367, -9.382], [2.516, 2.642, -9.379], [2.521, 6.205, -9.375], [-1.258, 1.806, -9.378], [1.257, 1.808, -9.376], [-1.259, 5.366, -9.378], [-0.001, 9.764, -9.38], [-0.001, 6.204, -9.377], [-1.259, 8.929, -9.378], [-2.519, 6.2, -9.38], [-0.0, 2.643, -9.379], [1.261, 5.37, -9.378], [1.258, 7.999, -8.182], [2.517, 3.573, -8.182], [-0.0, 0.011, -8.181], [-2.519, 3.573, -8.177], [-1.26, 4.436, -8.179], [-3.778, 7.998, -8.18], [-0.0, 3.573, -8.18], [-0.002, 7.135, -8.18], [3.777, 4.437, -8.178], [-1.262, 7.999, -8.181], [-2.519, 7.132, -8.182], [1.259, 4.439, -8.18], [3.777, 5.342, -6.923], [-3.774, 5.341, -6.924], [2.518, 6.231, -6.921], [-2.516, 6.23, -6.924], [0.003, 6.231, -6.924], [1.26, 5.34, -6.922], [0.0, 2.67, -6.924], [0.002, 9.791, -6.922], [-1.259, 8.902, -6.925], [1.258, 1.78, -6.923], [2.518, 2.669, -6.925], [-1.257, 5.341, -6.924], [3.776, 4.45, -5.666], [-5.036, 7.12, -5.665], [2.517, 3.558, -5.668], [-1.259, 4.452, -5.664], [-3.777, 8.011, -5.663], [-0.001, 7.121, -5.666], [-2.518, 3.562, -5.662], [-2.518, 7.12, -5.666], [1.258, 8.012, -5.665], [1.259, 4.45, -5.665], [-1.26, 8.012, -5.667], [-0.001, 3.56, -5.665], [1.258, 1.781, -4.406], [-0.001, 2.67, -4.407], [-1.26, 8.9, -4.407], [2.518, 2.67, -4.406], [-2.518, 6.231, -4.407], [-3.777, 5.341, -4.406], [-0.002, 9.791, -4.406], [1.258, 5.34, -4.406], [-1.259, 1.78, -4.408], [0.0, 6.232, -4.407], [2.518, 6.23, -4.406], [-1.259, 5.342, -4.406], [-2.518, 7.121, -3.147], [1.259, 8.011, -3.147], [2.518, 3.561, -3.147], [-3.777, 8.011, -3.147], [0.0, 3.561, -3.147], [3.777, 4.451, -3.147], [0.0, 7.121, -3.147], [-1.259, 4.451, -3.147], [0.0, 0.0, -3.147], [-1.259, 8.011, -3.147], [-2.518, 3.561, -3.147], [1.259, 4.451, -3.147], [-1.259, 8.902, -1.888], [-2.518, 6.231, -1.888], [3.777, 5.341, -1.888], [2.518, 2.67, -1.888], [1.259, 5.341, -1.888], [0.0, 2.67, -1.888], [-3.777, 5.341, -1.888], [0.0, 6.231, -1.888], [1.259, 1.78, -1.888], [0.0, 9.792, -1.888], [-1.259, 5.341, -1.888], [2.518, 6.231, -1.888], [0.0, 0.0, -0.629], [-1.259, 8.011, -0.629], [0.0, 3.561, -0.629], [3.777, 4.451, -0.629], [-2.518, 3.561, -0.629], [1.259, 4.451, -0.629], [-2.518, 7.121, -0.629], [1.259, 8.011, -0.629], [2.518, 3.561, -0.629], [1.259, 0.89, -0.629], [0.0, 7.121, -0.629], [-1.259, 4.451, -0.629], [1.259, 1.78, 0.629], [0.0, 9.792, 0.629], [1.259, 5.341, 0.629], [0.0, 2.67, 0.629], [-1.259, 5.341, 0.629], [2.518, 6.231, 0.629], [-1.259, 8.902, 0.629], [-2.518, 6.231, 0.629], [-1.259, 1.78, 0.629], [2.518, 2.67, 0.629], [-3.777, 5.341, 0.629], [0.0, 6.231, 0.629], [2.518, 3.561, 1.888], [1.259, 0.89, 1.888], [-2.518, 3.561, 1.888], [1.259, 4.451, 1.888], [0.0, 7.121, 1.888], [-1.259, 4.451, 1.888], [0.0, 0.0, 1.888], [-1.259, 8.011, 1.888], [0.0, 3.561, 1.888], [3.777, 4.451, 1.888], [-2.518, 7.121, 1.888], [1.259, 8.011, 1.888], [-1.259, 1.78, 3.147], [2.518, 2.67, 3.147], [-1.259, 5.341, 3.147], [2.518, 6.231, 3.147], [-3.777, 5.341, 3.147], [0.0, 6.231, 3.147], [1.259, 1.78, 3.147], [0.0, 9.792, 3.147], [1.259, 5.341, 3.147], [0.0, 2.67, 3.147], [-1.259, 8.902, 3.147], [-2.518, 6.231, 3.147], [1.261, 8.011, 4.406], [0.001, 7.122, 4.405], [-1.258, 8.012, 4.406], [-3.774, 8.011, 4.406], [0.001, 3.561, 4.406], [-1.258, 4.451, 4.407], [0.003, -0.001, 4.407], [-2.516, 7.121, 4.407], [1.261, 4.45, 4.406], [2.52, 3.561, 4.406], [-2.517, 3.56, 4.406], [3.78, 4.45, 4.406], [-3.775, 5.339, 5.665], [0.002, 9.79, 5.665], [-1.257, 5.342, 5.664], [-2.517, 6.231, 5.666], [0.002, 6.232, 5.663], [1.26, 1.782, 5.664], [0.0, 2.67, 5.664], [2.52, 2.672, 5.665], [1.259, 5.341, 5.664], [-1.258, 8.901, 5.666], [-1.258, 1.779, 5.665], [2.519, 6.231, 5.664], [1.258, 8.01, 6.923], [-0.001, 7.12, 6.922], [-1.258, 8.01, 6.923], [-2.519, 7.123, 6.922], [-1.259, 4.45, 6.922], [-2.518, 3.561, 6.921], [-5.035, 7.121, 6.922], [-0.0, 3.561, 6.922], [1.258, 4.451, 6.923], [2.516, 3.562, 6.923], [3.777, 4.45, 6.923], [-3.777, 8.012, 6.922], [-2.52, 6.219, 8.178], [-1.258, 8.915, 8.18], [-0.001, 6.217, 8.178], [-3.777, 5.352, 8.179], [-0.0, 2.658, 8.178], [2.517, 6.219, 8.178], [1.258, 5.353, 8.18], [-1.261, 5.353, 8.178], [-1.259, 1.794, 8.178], [2.518, 2.658, 8.178], [0.0, 9.78, 8.179], [1.259, 1.793, 8.18], [-1.26, 7.981, 9.377], [-2.519, 7.146, 9.379], [1.259, 7.984, 9.376], [0.0, 7.148, 9.374], [-1.26, 4.424, 9.377], [-0.0, 0.028, 9.376], [-2.518, 3.588, 9.376], [-0.001, 3.587, 9.377], [3.776, 4.424, 9.375], [1.258, 4.422, 9.378], [2.518, 3.588, 9.373], [-3.776, 7.985, 9.38], [2.513, 6.646, 10.619], [0.006, 6.639, 10.614], [-2.516, 6.635, 10.618], [-1.26, 8.475, 10.624], [0.003, 3.079, 10.617], [1.255, 8.49, 10.618], [-0.0, 10.204, 10.617], [-1.263, 4.93, 10.619], [3.773, 4.924, 10.619], [2.521, 3.074, 10.61], [1.261, 4.917, 10.625], [1.254, 1.363, 10.625], [1.223, 7.908, 13.954], [2.482, 3.459, 13.954], [-0.036, 1.677, 13.954], [-1.295, 6.129, 13.954], [-3.61, 6.732, 14.931], [0.166, 4.062, 14.931], [-1.092, 8.513, 14.932], [2.684, 5.842, 14.932], [1.621, 2.006, 15.795], [4.138, 3.786, 15.796], [-2.156, 4.677, 15.795], [0.362, 6.457, 15.796], [-1.977, 7.093, 16.841], [0.541, 8.874, 16.841], [1.8, 4.423, 16.841], [-0.718, 2.643, 16.841], [0.719, 0.611, 17.85], [-0.54, 5.062, 17.851], [3.236, 2.391, 17.851], [1.978, 6.842, 17.851], [-2.881, 5.702, 18.833], [0.895, 3.032, 18.833], [-0.364, 7.482, 18.833], [3.413, 4.812, 18.833], [-1.452, 3.68, 19.822], [-2.71, 8.131, 19.822], [1.066, 5.461, 19.822], [-0.193, 9.911, 19.822], [-0.01, 1.641, 20.818], [-1.269, 6.092, 20.818], [2.508, 3.422, 20.818], [1.249, 7.872, 20.818], [-3.603, 6.724, 21.814], [0.173, 4.053, 21.814], [-1.086, 8.504, 21.814], [2.691, 5.833, 21.814], [-2.174, 4.702, 22.803], [1.603, 2.032, 22.802], [0.344, 6.482, 22.803], [4.12, 3.812, 22.802], [-0.738, 2.672, 23.786], [-1.997, 7.123, 23.787], [1.78, 4.452, 23.787], [0.52, 8.903, 23.787]]}}, {"contact_face": "(101)", "contact_strains_percent": [2.7, -3.4], "area_angstrom2": 53.8, "formula": "C180F24Si40W20", "electron_barrier_eV": 1.68, "hole_barrier_eV": 3.62, "interface_energy_J_per_m2": -2.44, "k_mesh": [6, 2, 1], "largest_force_eV_per_angstrom": 0.178, "relaxation_settled": true, "thickest_mixed_layer_angstrom": 0.0, "contact_atoms": 60, "contact_atoms_over_3.6_angstrom_from_the_semiconductors": 60, "structure_from_the_learned_potential": {"lattice_angstrom": [[-2.518, 3.561, 0.0], [-10.071, -7.121, 0.0], [-5.446, -1.937, 39.934]], "species": ["Si", "Si", "Si", "Si", "Si", "Si", "Si", "Si", "W", "W", "W", "W", "Si", "Si", "Si", "Si", "F", "F", "F", "F", "F", "F", "F", "F", "F", "F", "F", "F", "C", "C", "C", "C", "C", "C", "C", "C", "C", "C", "C", "C", "C", "C", "C", "C", "C", "C", "C", "C", "C", "C", "C", "C", "C", "C", "C", "C", "C", "C", "C", "C", "C", "C", "C", "C", "C", "C", "C", "C", "C", "C", "C", "C", "C", "C", "C", "C", "C", "C", "C", "C", "C", "C", "C", "C", "C", "C", "C", "C", "C", "C", "C", "C", "C", "C", "C", "C", "C", "C", "C", "C", "C", "C", "C", "C", "C", "C", "C", "C", "C", "C", "C", "C", "C", "C", "C", "C", "C", "C", "C", "C", "C", "C", "C", "C", "C", "C", "C", "C", "C", "C", "C", "C", "C", "C", "C", "C", "C", "C", "C", "C", "C", "C", "C", "C", "C", "C", "C", "C", "C", "C", "C", "C", "C", "C", "C", "C", "C", "C", "C", "C", "C", "C", "C", "C", "C", "C", "C", "C", "C", "C", "C", "C", "C", "C", "C", "C", "C", "C", "C", "C", "C", "C", "C", "C", "C", "C", "C", "C", "C", "C", "C", "C", "C", "C", "C", "C", "C", "C", "C", "C", "C", "C", "C", "C", "C", "C", "C", "C", "F", "F", "F", "F", "F", "F", "F", "F", "F", "F", "F", "F", "Si", "Si", "Si", "Si", "W", "W", "W", "W", "Si", "Si", "Si", "Si", "Si", "Si", "Si", "Si", "W", "W", "W", "W", "Si", "Si", "Si", "Si", "Si", "Si", "Si", "Si", "W", "W", "W", "W", "Si", "Si", "Si", "Si", "Si", "Si", "Si", "Si", "W", "W", "W", "W"], "cartesian_positions_angstrom": [[-7.071, -2.437, -16.619], [-8.96, -5.108, -16.619], [-5.182, 0.233, -16.617], [-3.295, 2.903, -16.617], [-9.049, -1.157, -15.619], [-4.642, -2.048, -15.617], [-10.936, -3.828, -15.615], [-2.753, 0.622, -15.613], [-8.532, -3.445, -14.732], [-4.755, 1.893, -14.727], [-10.418, -6.116, -14.727], [-6.643, -0.776, -14.727], [-6.153, -3.056, -13.768], [-4.264, -0.392, -13.766], [-8.038, -5.721, -13.766], [-2.374, 2.287, -13.764], [-6.305, -2.251, -10.639], [-5.028, -0.413, -10.636], [-7.543, -3.979, -10.623], [-3.777, -2.261, -10.634], [-2.526, 3.141, -10.634], [-10.059, -3.968, -10.638], [-2.505, -0.42, -10.627], [-8.819, -5.826, -10.626], [-7.56, -0.383, -10.608], [-3.767, 1.285, -10.621], [-8.804, -2.252, -10.623], [-1.247, 1.289, -10.612], [-5.035, -0.917, -9.378], [-3.78, -1.761, -9.38], [-6.296, -1.754, -9.377], [-2.518, -0.926, -9.375], [-3.773, 1.798, -9.375], [-2.52, 2.641, -9.376], [-11.328, -5.313, -9.37], [-10.066, -4.47, -9.383], [-7.552, -0.912, -9.37], [-7.55, -4.475, -9.373], [-8.809, -1.754, -9.374], [-8.81, -5.316, -9.374], [-5.04, 0.009, -8.175], [-6.302, -2.683, -8.178], [-7.562, -3.547, -8.175], [-3.781, 0.872, -8.176], [-5.04, -3.546, -8.167], [-10.077, -7.108, -8.177], [-8.816, -2.681, -8.173], [-1.263, 0.874, -8.174], [-2.522, 0.01, -8.179], [-6.298, 0.874, -8.178], [-11.337, -2.683, -8.174], [-10.073, -3.544, -8.176], [-7.555, -4.451, -6.921], [-5.035, -0.894, -6.918], [-6.296, -1.778, -6.92], [-3.777, 1.778, -6.917], [-7.555, -0.891, -6.909], [-8.815, -1.776, -6.916], [-2.52, 2.673, -6.916], [-2.518, -0.892, -6.919], [-3.778, -1.783, -6.918], [-1.263, 1.782, -6.921], [-10.071, -4.457, -6.924], [-8.81, -5.339, -6.919], [-2.52, 0.001, -5.666], [-3.78, 0.882, -5.663], [-10.074, -7.113, -5.664], [-5.038, -3.556, -5.657], [-8.814, -2.672, -5.664], [-7.556, -3.564, -5.666], [-6.298, -2.672, -5.666], [-5.036, -0.003, -5.664], [-6.292, 0.884, -5.661], [-1.264, 0.89, -5.667], [-11.332, -2.669, -5.668], [-10.076, -3.562, -5.667], [-3.777, 1.784, -4.411], [-11.33, -5.34, -4.41], [-2.518, 2.674, -4.408], [-2.523, -0.892, -4.407], [-7.554, -0.89, -4.404], [-3.783, -1.778, -4.406], [-7.556, -4.45, -4.406], [-5.04, -0.89, -4.408], [-8.814, -1.776, -4.405], [-6.298, -1.779, -4.408], [-8.812, -5.341, -4.409], [-10.07, -4.452, -4.406], [-2.518, 0.0, -3.147], [-3.777, -2.67, -3.147], [0.0, 0.0, -3.147], [-3.777, 0.89, -3.147], [-10.071, -3.561, -3.147], [-1.259, 0.89, -3.147], [-7.553, -3.561, -3.147], [-8.812, -6.231, -3.147], [-5.036, -3.561, -3.147], [-8.812, -2.67, -3.147], [-5.036, 0.0, -3.147], [-6.294, -2.67, -3.147], [-1.259, 1.78, -1.888], [-2.518, -0.89, -1.888], [-8.812, -5.341, -1.888], [-2.518, 2.67, -1.888], [-8.812, -1.78, -1.888], [-10.071, -4.451, -1.888], [-6.294, -1.78, -1.888], [-7.553, -4.451, -1.888], [-3.777, -1.78, -1.888], [-7.553, -0.89, -1.888], [-3.777, 1.78, -1.888], [-5.036, -0.89, -1.888], [-10.071, -3.561, -0.629], [-1.259, 0.89, -0.629], [-7.553, -3.561, -0.629], [-8.812, -6.231, -0.629], [-5.036, -3.561, -0.629], [-8.812, -2.67, -0.629], [-5.036, 0.0, -0.629], [-6.294, -2.67, -0.629], [-2.518, 0.0, -0.629], [-3.777, -2.67, -0.629], [0.0, 0.0, -0.629], [-3.777, 0.89, -0.629], [-8.812, -1.78, 0.629], [-10.071, -4.451, 0.629], [-6.294, -1.78, 0.629], [-7.553, -4.451, 0.629], [-3.777, -1.78, 0.629], [-7.553, -0.89, 0.629], [-3.777, 1.78, 0.629], [-5.036, -0.89, 0.629], [-11.33, -5.341, 0.629], [-2.518, -0.89, 0.629], [-8.812, -5.341, 0.629], [-2.518, 2.67, 0.629], [-5.036, -3.561, 1.888], [-8.812, -2.67, 1.888], [-5.036, 0.0, 1.888], [-6.294, -2.67, 1.888], [-2.518, 0.0, 1.888], [-3.777, -2.67, 1.888], [0.0, 0.0, 1.888], [-3.777, 0.89, 1.888], [-10.071, -3.561, 1.888], [-1.259, 0.89, 1.888], [-7.553, -3.561, 1.888], [-11.33, -2.67, 1.888], [-3.777, -1.78, 3.147], [-7.553, -0.89, 3.147], [-3.777, 1.78, 3.147], [-5.036, -0.89, 3.147], [-1.259, 1.78, 3.147], [-2.518, -0.89, 3.147], [-8.812, -5.341, 3.147], [-2.518, 2.67, 3.147], [-8.812, -1.78, 3.147], [-10.071, -4.451, 3.147], [-6.294, -1.78, 3.147], [-7.553, -4.451, 3.147], [-5.035, 0.001, 4.408], [-3.772, 0.885, 4.403], [-10.067, -7.116, 4.411], [-6.296, 0.889, 4.406], [-5.035, -3.557, 4.401], [-11.322, -2.674, 4.411], [-8.811, -2.677, 4.404], [-10.066, -3.56, 4.406], [-2.512, 0.004, 4.405], [-1.254, 0.893, 4.414], [-6.292, -2.67, 4.408], [-7.55, -3.556, 4.411], [-5.035, -0.891, 5.67], [-2.509, -0.892, 5.66], [-2.518, 2.664, 5.661], [-3.773, 1.774, 5.663], [-11.33, -5.339, 5.67], [-10.075, -4.451, 5.662], [-7.559, -0.881, 5.659], [-6.304, -1.772, 5.662], [-3.77, -1.772, 5.658], [-8.809, -1.782, 5.663], [-8.816, -5.339, 5.669], [-7.553, -4.454, 5.666], [-2.515, 0.012, 6.919], [-3.78, 0.87, 6.922], [-5.039, 0.01, 6.929], [-10.068, -7.114, 6.923], [-11.329, -2.682, 6.924], [-6.294, -2.677, 6.924], [-7.551, -3.545, 6.924], [-1.255, 0.876, 6.927], [-10.074, -3.541, 6.923], [-6.294, 0.878, 6.914], [-5.036, -3.54, 6.92], [-8.81, -2.682, 6.934], [-6.291, -1.75, 8.12], [-3.768, 1.799, 8.126], [-5.029, -0.924, 8.121], [-2.506, -0.92, 8.122], [-8.819, -5.316, 8.126], [-11.323, -5.316, 8.128], [-7.554, -0.912, 8.12], [-2.512, 2.636, 8.121], [-8.816, -1.742, 8.13], [-7.56, -4.478, 8.125], [-3.77, -1.756, 8.116], [-10.069, -4.476, 8.125], [-6.296, -2.276, 9.364], [-2.513, -0.409, 9.372], [-8.824, -5.823, 9.38], [-5.032, -0.411, 9.374], [-3.761, 1.315, 9.393], [-2.504, 3.153, 9.366], [-3.77, -2.269, 9.359], [-7.56, -3.973, 9.384], [-7.546, -0.414, 9.38], [-1.244, 1.29, 9.387], [-8.806, -2.252, 9.388], [-10.074, -3.955, 9.376], [-3.222, -0.571, 12.482], [-11.403, -5.013, 12.485], [-9.511, -2.338, 12.482], [-7.623, 0.328, 12.483], [-3.357, 3.387, 13.446], [-9.019, -4.623, 13.444], [-5.242, 0.715, 13.45], [-7.132, -1.954, 13.445], [-2.838, 1.097, 14.338], [-11.02, -3.352, 14.336], [-4.724, -1.575, 14.341], [-9.131, -0.682, 14.339], [-4.812, 2.378, 15.337], [-10.478, -5.633, 15.335], [-8.59, -2.963, 15.335], [-6.701, -0.293, 15.337], [-6.18, -2.585, 16.385], [-10.586, -1.694, 16.384], [-2.404, 2.757, 16.384], [-4.291, 0.086, 16.385], [-8.172, -1.316, 17.345], [-10.06, -3.986, 17.344], [-1.878, 0.465, 17.345], [-6.284, 1.354, 17.345], [-7.619, -3.6, 18.329], [-12.025, -2.709, 18.328], [-3.842, 1.742, 18.328], [-5.731, -0.929, 18.329], [-7.723, 0.338, 19.326], [-9.611, -2.332, 19.326], [-11.499, -5.002, 19.326], [-3.316, -0.552, 19.326], [-7.193, -1.957, 20.324], [-9.081, -4.627, 20.324], [-3.416, 3.385, 20.324], [-5.305, 0.714, 20.324], [-9.157, -0.679, 21.308], [-11.045, -3.349, 21.307], [-2.863, 1.101, 21.307], [-4.751, -1.57, 21.308], [-6.746, -0.3, 22.269], [-8.634, -2.971, 22.269], [-10.522, -5.641, 22.268], [-4.858, 2.371, 22.267]]}, "structure_relaxed_in_r2scan": {"lattice_angstrom": [[-2.518, 3.561, 0.0], [-10.071, -7.121, 0.0], [-5.438, -1.933, 40.38]], "species": ["Si", "Si", "Si", "Si", "Si", "Si", "Si", "Si", "W", "W", "W", "W", "Si", "Si", "Si", "Si", "F", "F", "F", "F", "F", "F", "F", "F", "F", "F", "F", "F", "C", "C", "C", "C", "C", "C", "C", "C", "C", "C", "C", "C", "C", "C", "C", "C", "C", "C", "C", "C", "C", "C", "C", "C", "C", "C", "C", "C", "C", "C", "C", "C", "C", "C", "C", "C", "C", "C", "C", "C", "C", "C", "C", "C", "C", "C", "C", "C", "C", "C", "C", "C", "C", "C", "C", "C", "C", "C", "C", "C", "C", "C", "C", "C", "C", "C", "C", "C", "C", "C", "C", "C", "C", "C", "C", "C", "C", "C", "C", "C", "C", "C", "C", "C", "C", "C", "C", "C", "C", "C", "C", "C", "C", "C", "C", "C", "C", "C", "C", "C", "C", "C", "C", "C", "C", "C", "C", "C", "C", "C", "C", "C", "C", "C", "C", "C", "C", "C", "C", "C", "C", "C", "C", "C", "C", "C", "C", "C", "C", "C", "C", "C", "C", "C", "C", "C", "C", "C", "C", "C", "C", "C", "C", "C", "C", "C", "C", "C", "C", "C", "C", "C", "C", "C", "C", "C", "C", "C", "C", "C", "C", "C", "C", "C", "C", "C", "C", "C", "C", "C", "C", "C", "C", "C", "C", "C", "C", "C", "C", "C", "F", "F", "F", "F", "F", "F", "F", "F", "F", "F", "F", "F", "Si", "Si", "Si", "Si", "W", "W", "W", "W", "Si", "Si", "Si", "Si", "Si", "Si", "Si", "Si", "W", "W", "W", "W", "Si", "Si", "Si", "Si", "Si", "Si", "Si", "Si", "W", "W", "W", "W", "Si", "Si", "Si", "Si", "Si", "Si", "Si", "Si", "W", "W", "W", "W"], "cartesian_positions_angstrom": [[-7.069, -2.444, -16.891], [-8.957, -5.114, -16.89], [-5.18, 0.227, -16.891], [-3.292, 2.897, -16.89], [-9.048, -1.163, -15.898], [-4.642, -2.053, -15.898], [-10.936, -3.833, -15.897], [-2.753, 0.617, -15.898], [-8.548, -3.446, -15.022], [-4.771, 1.894, -15.022], [-10.437, -6.117, -15.021], [-6.66, -0.776, -15.022], [-6.154, -3.045, -14.063], [-4.265, -0.374, -14.062], [-8.042, -5.715, -14.062], [-2.377, 2.296, -14.061], [-6.286, -2.257, -10.623], [-5.04, -0.408, -10.623], [-7.553, -3.97, -10.618], [-3.779, -2.251, -10.631], [-2.525, 3.153, -10.621], [-10.068, -3.975, -10.619], [-2.524, -0.411, -10.627], [-8.816, -5.821, -10.619], [-7.542, -0.412, -10.62], [-3.776, 1.306, -10.627], [-8.809, -2.255, -10.618], [-1.264, 1.307, -10.621], [-5.034, -0.916, -9.381], [-3.776, -1.753, -9.386], [-6.29, -1.753, -9.38], [-2.52, -0.914, -9.384], [-3.78, 1.808, -9.382], [-2.522, 2.645, -9.379], [-11.334, -5.312, -9.377], [-10.073, -4.48, -9.376], [-7.549, -0.918, -9.377], [-7.552, -4.479, -9.376], [-8.809, -1.751, -9.375], [-8.812, -5.312, -9.378], [-5.035, 0.013, -8.183], [-6.293, -2.68, -8.179], [-7.55, -3.547, -8.178], [-3.776, 0.876, -8.185], [-5.034, -3.544, -8.182], [-10.068, -7.109, -8.179], [-8.811, -2.685, -8.178], [-1.257, 0.875, -8.181], [-2.517, 0.012, -8.182], [-6.292, 0.879, -8.184], [-11.328, -2.682, -8.178], [-10.071, -3.549, -8.178], [-7.551, -4.45, -6.92], [-5.033, -0.889, -6.926], [-6.291, -1.779, -6.92], [-3.777, 1.78, -6.928], [-7.55, -0.89, -6.926], [-8.809, -1.778, -6.923], [-2.518, 2.668, -6.923], [-2.516, -0.889, -6.924], [-3.774, -1.778, -6.926], [-1.258, 1.78, -6.924], [-10.069, -4.453, -6.92], [-8.809, -5.34, -6.92], [-2.52, -0.0, -5.664], [-3.777, 0.892, -5.667], [-10.073, -7.124, -5.665], [-5.033, -3.562, -5.667], [-8.81, -2.668, -5.664], [-7.551, -3.559, -5.662], [-6.291, -2.67, -5.662], [-5.035, 0.0, -5.667], [-6.294, 0.891, -5.668], [-1.261, 0.888, -5.665], [-11.332, -2.673, -5.664], [-10.07, -3.558, -5.665], [-3.778, 1.779, -4.406], [-11.331, -5.342, -4.407], [-2.519, 2.669, -4.405], [-2.518, -0.89, -4.406], [-7.552, -0.888, -4.407], [-3.776, -1.782, -4.407], [-7.554, -4.452, -4.405], [-5.033, -0.888, -4.407], [-8.81, -1.779, -4.405], [-6.293, -1.778, -4.404], [-8.813, -5.341, -4.406], [-10.072, -4.45, -4.407], [-2.518, 0.0, -3.147], [-3.777, -2.67, -3.147], [0.0, 0.0, -3.147], [-3.777, 0.89, -3.147], [-10.071, -3.561, -3.147], [-1.259, 0.89, -3.147], [-7.553, -3.561, -3.147], [-8.812, -6.231, -3.147], [-5.036, -3.561, -3.147], [-8.812, -2.67, -3.147], [-5.036, 0.0, -3.147], [-6.294, -2.67, -3.147], [-1.259, 1.78, -1.888], [-2.518, -0.89, -1.888], [-8.812, -5.341, -1.888], [-2.518, 2.67, -1.888], [-8.812, -1.78, -1.888], [-10.071, -4.451, -1.888], [-6.294, -1.78, -1.888], [-7.553, -4.451, -1.888], [-3.777, -1.78, -1.888], [-7.553, -0.89, -1.888], [-3.777, 1.78, -1.888], [-5.036, -0.89, -1.888], [-10.071, -3.561, -0.629], [-1.259, 0.89, -0.629], [-7.553, -3.561, -0.629], [-8.812, -6.231, -0.629], [-5.036, -3.561, -0.629], [-8.812, -2.67, -0.629], [-5.036, 0.0, -0.629], [-6.294, -2.67, -0.629], [-2.518, 0.0, -0.629], [-3.777, -2.67, -0.629], [0.0, 0.0, -0.629], [-3.777, 0.89, -0.629], [-8.812, -1.78, 0.629], [-10.071, -4.451, 0.629], [-6.294, -1.78, 0.629], [-7.553, -4.451, 0.629], [-3.777, -1.78, 0.629], [-7.553, -0.89, 0.629], [-3.777, 1.78, 0.629], [-5.036, -0.89, 0.629], [-11.33, -5.341, 0.629], [-2.518, -0.89, 0.629], [-8.812, -5.341, 0.629], [-2.518, 2.67, 0.629], [-5.036, -3.561, 1.888], [-8.812, -2.67, 1.888], [-5.036, 0.0, 1.888], [-6.294, -2.67, 1.888], [-2.518, 0.0, 1.888], [-3.777, -2.67, 1.888], [0.0, 0.0, 1.888], [-3.777, 0.89, 1.888], [-10.071, -3.561, 1.888], [-1.259, 0.89, 1.888], [-7.553, -3.561, 1.888], [-11.33, -2.67, 1.888], [-3.777, -1.78, 3.147], [-7.553, -0.89, 3.147], [-3.777, 1.78, 3.147], [-5.036, -0.89, 3.147], [-1.259, 1.78, 3.147], [-2.518, -0.89, 3.147], [-8.812, -5.341, 3.147], [-2.518, 2.67, 3.147], [-8.812, -1.78, 3.147], [-10.071, -4.451, 3.147], [-6.294, -1.78, 3.147], [-7.553, -4.451, 3.147], [-5.034, -0.0, 4.407], [-3.776, 0.892, 4.408], [-10.072, -7.121, 4.405], [-6.293, 0.891, 4.407], [-5.035, -3.56, 4.405], [-11.33, -2.67, 4.406], [-8.812, -2.67, 4.406], [-10.071, -3.561, 4.406], [-2.519, -0.002, 4.407], [-1.261, 0.89, 4.404], [-6.295, -2.671, 4.405], [-7.554, -3.563, 4.407], [-5.033, -0.892, 5.664], [-2.518, -0.891, 5.667], [-2.516, 2.673, 5.666], [-3.774, 1.784, 5.666], [-11.33, -5.34, 5.661], [-10.069, -4.454, 5.663], [-7.549, -0.89, 5.663], [-6.292, -1.781, 5.664], [-3.774, -1.782, 5.668], [-8.81, -1.778, 5.663], [-8.81, -5.343, 5.666], [-7.553, -4.453, 5.665], [-2.516, 0.015, 6.922], [-3.774, 0.879, 6.922], [-5.032, 0.014, 6.919], [-10.07, -7.107, 6.923], [-11.327, -2.685, 6.924], [-6.293, -2.686, 6.919], [-7.553, -3.548, 6.922], [-1.257, 0.88, 6.92], [-10.068, -3.55, 6.919], [-6.293, 0.876, 6.925], [-5.034, -3.55, 6.921], [-8.811, -2.684, 6.917], [-6.296, -1.752, 8.115], [-3.778, 1.808, 8.123], [-5.037, -0.918, 8.116], [-2.518, -0.916, 8.118], [-8.811, -5.312, 8.12], [-11.33, -5.312, 8.117], [-7.555, -0.919, 8.117], [-2.519, 2.643, 8.12], [-8.812, -1.757, 8.116], [-7.551, -4.48, 8.12], [-3.776, -1.751, 8.12], [-10.07, -4.478, 8.118], [-6.3, -2.259, 9.358], [-2.521, -0.403, 9.358], [-8.814, -5.818, 9.362], [-5.042, -0.415, 9.359], [-3.778, 1.3, 9.365], [-2.52, 3.15, 9.362], [-3.764, -2.257, 9.364], [-7.545, -3.976, 9.363], [-7.566, -0.406, 9.358], [-1.257, 1.303, 9.359], [-8.816, -2.272, 9.355], [-10.069, -3.971, 9.361], [-3.219, -0.584, 12.691], [-11.402, -5.034, 12.692], [-9.513, -2.364, 12.693], [-7.625, 0.306, 12.694], [-3.343, 3.378, 13.647], [-9.008, -4.633, 13.647], [-5.232, 0.707, 13.648], [-7.12, -1.963, 13.648], [-2.844, 1.095, 14.523], [-11.026, -3.355, 14.524], [-4.732, -1.575, 14.524], [-9.138, -0.685, 14.524], [-4.823, 2.376, 15.515], [-10.488, -5.636, 15.515], [-8.6, -2.965, 15.515], [-6.711, -0.295, 15.515], [-6.178, -2.591, 16.559], [-10.584, -1.701, 16.559], [-2.401, 2.75, 16.559], [-4.29, 0.08, 16.559], [-8.166, -1.32, 17.524], [-10.055, -3.99, 17.524], [-1.872, 0.461, 17.524], [-6.278, 1.351, 17.524], [-7.621, -3.604, 18.501], [-12.027, -2.714, 18.501], [-3.845, 1.737, 18.501], [-5.733, -0.934, 18.501], [-7.721, 0.335, 19.501], [-9.609, -2.336, 19.501], [-11.497, -5.006, 19.501], [-3.315, -0.555, 19.501], [-7.191, -1.957, 20.502], [-9.079, -4.628, 20.501], [-3.414, 3.384, 20.501], [-5.303, 0.713, 20.502], [-9.163, -0.681, 21.478], [-11.052, -3.352, 21.478], [-2.869, 1.099, 21.479], [-4.757, -1.572, 21.479], [-6.746, -0.3, 22.444], [-8.634, -2.971, 22.444], [-10.522, -5.641, 22.444], [-4.857, 2.37, 22.444]]}}, {"contact_face": "(101)", "contact_strains_percent": [2.7, -3.4], "area_angstrom2": 53.8, "formula": "C192F24Si40W20", "electron_barrier_eV": 1.66, "hole_barrier_eV": 3.64, "interface_energy_J_per_m2": -2.45, "k_mesh": [6, 2, 1], "largest_force_eV_per_angstrom": 0.298, "relaxation_settled": true, "thickest_mixed_layer_angstrom": 0.0, "contact_atoms": 60, "contact_atoms_over_3.6_angstrom_from_the_semiconductors": 60, "structure_from_the_learned_potential": {"lattice_angstrom": [[2.518, 3.561, 0.0], [-10.071, 7.121, 0.0], [2.358, -2.801, 41.144]], "species": ["Si", "Si", "Si", "Si", "Si", "Si", "Si", "Si", "W", "W", "W", "W", "Si", "Si", "Si", "Si", "F", "F", "F", "F", "F", "F", "F", "F", "F", "F", "F", "F", "C", "C", "C", "C", "C", "C", "C", "C", "C", "C", "C", "C", "C", "C", "C", "C", "C", "C", "C", "C", "C", "C", "C", "C", "C", "C", "C", "C", "C", "C", "C", "C", "C", "C", "C", "C", "C", "C", "C", "C", "C", "C", "C", "C", "C", "C", "C", "C", "C", "C", "C", "C", "C", "C", "C", "C", "C", "C", "C", "C", "C", "C", "C", "C", "C", "C", "C", "C", "C", "C", "C", "C", "C", "C", "C", "C", "C", "C", "C", "C", "C", "C", "C", "C", "C", "C", "C", "C", "C", "C", "C", "C", "C", "C", "C", "C", "C", "C", "C", "C", "C", "C", "C", "C", "C", "C", "C", "C", "C", "C", "C", "C", "C", "C", "C", "C", "C", "C", "C", "C", "C", "C", "C", "C", "C", "C", "C", "C", "C", "C", "C", "C", "C", "C", "C", "C", "C", "C", "C", "C", "C", "C", "C", "C", "C", "C", "C", "C", "C", "C", "C", "C", "C", "C", "C", "C", "C", "C", "C", "C", "C", "C", "C", "C", "C", "C", "C", "C", "C", "C", "C", "C", "C", "C", "C", "C", "C", "C", "C", "C", "C", "C", "C", "C", "C", "C", "C", "C", "C", "C", "C", "C", "F", "F", "F", "F", "F", "F", "F", "F", "F", "F", "F", "F", "Si", "Si", "Si", "Si", "W", "W", "W", "W", "Si", "Si", "Si", "Si", "Si", "Si", "Si", "Si", "W", "W", "W", "W", "Si", "Si", "Si", "Si", "Si", "Si", "Si", "Si", "W", "W", "W", "W", "Si", "Si", "Si", "Si", "Si", "Si", "Si", "Si", "W", "W", "W", "W"], "cartesian_positions_angstrom": [[-8.312, 6.79, -16.578], [1.131, 4.12, -16.577], [-5.163, 5.9, -16.575], [-2.017, 5.01, -16.573], [-7.766, 9.083, -15.581], [-0.841, 2.852, -15.579], [-4.618, 8.193, -15.579], [-3.989, 3.742, -15.576], [0.319, 0.71, -14.69], [-6.606, 6.942, -14.689], [-3.458, 6.052, -14.684], [-0.308, 5.16, -14.685], [-6.08, 9.278, -13.728], [0.851, 3.043, -13.725], [-5.451, 4.833, -13.723], [-2.297, 3.937, -13.724], [-1.255, 1.32, -10.64], [-6.309, 8.429, -10.618], [-5.04, 6.716, -10.633], [-6.308, 4.849, -10.626], [-3.79, 4.857, -10.62], [-7.561, 10.29, -10.608], [-2.533, 3.161, -10.624], [-2.522, 6.712, -10.619], [-8.817, 8.425, -10.61], [-7.552, 6.717, -10.62], [0.006, 3.166, -10.621], [-1.271, 4.857, -10.613], [-1.26, 1.807, -9.375], [1.257, 1.814, -9.361], [-7.558, 9.772, -9.359], [-5.042, 6.205, -9.376], [-7.559, 6.202, -9.37], [-6.304, 8.934, -9.365], [-0.004, 2.645, -9.372], [-2.522, 2.645, -9.371], [-3.784, 5.368, -9.368], [-6.302, 5.36, -9.371], [-2.528, 6.206, -9.367], [-1.266, 5.373, -9.363], [-5.042, 7.134, -8.17], [-3.783, 7.994, -8.168], [-2.523, 3.577, -8.168], [1.251, 4.433, -8.174], [-0.004, 0.016, -8.16], [-8.82, 7.999, -8.162], [-0.001, 3.572, -8.169], [-3.781, 4.433, -8.172], [-6.304, 7.994, -8.169], [-5.045, 3.578, -8.167], [-1.263, 4.436, -8.168], [-7.566, 7.131, -8.171], [-1.258, 1.779, -6.915], [-2.519, 6.23, -6.911], [-3.78, 5.346, -6.915], [-8.812, 8.91, -6.91], [0.001, 2.667, -6.911], [-6.305, 5.34, -6.914], [-5.048, 6.227, -6.913], [-2.517, 2.667, -6.915], [-7.561, 9.793, -6.907], [-7.563, 6.227, -6.909], [-6.307, 8.905, -6.913], [-1.262, 5.342, -6.912], [1.253, 4.449, -5.654], [-0.006, 3.558, -5.656], [-5.039, 3.565, -5.658], [-10.074, 7.124, -5.651], [-3.778, 4.451, -5.658], [-5.039, 7.121, -5.654], [-8.819, 8.015, -5.656], [-3.781, 8.012, -5.661], [-6.3, 8.012, -5.657], [-7.562, 7.121, -5.652], [-2.519, 3.563, -5.662], [-1.26, 4.448, -5.66], [-5.034, 6.23, -4.398], [-1.264, 1.781, -4.397], [-2.521, 6.239, -4.399], [-0.005, 2.67, -4.398], [-6.297, 8.904, -4.397], [-3.774, 5.341, -4.399], [1.257, 1.785, -4.399], [-7.555, 9.794, -4.398], [-6.291, 5.338, -4.4], [-7.551, 6.226, -4.396], [-1.267, 5.342, -4.406], [-2.522, 2.673, -4.404], [-7.553, 7.121, -3.147], [-6.294, 8.011, -3.147], [-2.518, 7.121, -3.147], [-3.777, 4.451, -3.147], [-5.036, 7.121, -3.147], [-3.777, 8.011, -3.147], [-2.518, 3.561, -3.147], [-1.259, 4.451, -3.147], [-7.553, 10.682, -3.147], [-8.812, 8.011, -3.147], [0.0, 3.561, -3.147], [-1.259, 0.89, -3.147], [-6.294, 8.902, -1.888], [-7.553, 6.231, -1.888], [-3.777, 5.341, -1.888], [-2.518, 6.231, -1.888], [-6.294, 5.341, -1.888], [-5.036, 6.231, -1.888], [-1.259, 5.341, -1.888], [-2.518, 2.67, -1.888], [-8.812, 8.902, -1.888], [-7.553, 9.792, -1.888], [-1.259, 1.78, -1.888], [0.0, 2.67, -1.888], [-7.553, 7.121, -0.629], [-6.294, 8.011, -0.629], [-2.518, 7.121, -0.629], [-3.777, 4.451, -0.629], [-5.036, 7.121, -0.629], [-3.777, 8.011, -0.629], [-2.518, 3.561, -0.629], [-1.259, 4.451, -0.629], [-7.553, 10.682, -0.629], [-8.812, 8.011, -0.629], [0.0, 3.561, -0.629], [1.259, 4.451, -0.629], [-6.294, 8.902, 0.629], [-7.553, 6.231, 0.629], [-3.777, 5.341, 0.629], [-2.518, 6.231, 0.629], [-6.294, 5.341, 0.629], [-5.036, 6.231, 0.629], [-1.259, 5.341, 0.629], [-2.518, 2.67, 0.629], [-8.812, 8.902, 0.629], [-7.553, 9.792, 0.629], [-1.259, 1.78, 0.629], [0.0, 2.67, 0.629], [-7.553, 7.121, 1.888], [-6.294, 8.011, 1.888], [-2.518, 7.121, 1.888], [-3.777, 4.451, 1.888], [-5.036, 7.121, 1.888], [-3.777, 8.011, 1.888], [-2.518, 3.561, 1.888], [-1.259, 4.451, 1.888], [-7.553, 10.682, 1.888], [-8.812, 8.011, 1.888], [0.0, 3.561, 1.888], [1.259, 4.451, 1.888], [-6.294, 8.902, 3.147], [-7.553, 6.231, 3.147], [-3.777, 5.341, 3.147], [-2.518, 6.231, 3.147], [-6.294, 5.341, 3.147], [-5.036, 6.231, 3.147], [-1.259, 5.341, 3.147], [-2.518, 2.67, 3.147], [-8.812, 8.902, 3.147], [-7.553, 9.792, 3.147], [-1.259, 1.78, 3.147], [0.0, 2.67, 3.147], [-3.775, 4.452, 4.399], [-8.806, 8.014, 4.396], [-3.777, 8.013, 4.398], [-2.514, 3.559, 4.396], [-5.035, 7.118, 4.398], [-7.551, 7.117, 4.398], [-6.294, 8.01, 4.393], [0.006, -0.0, 4.398], [1.263, 4.448, 4.397], [-2.519, 7.122, 4.395], [0.003, 3.559, 4.4], [-1.257, 4.451, 4.399], [-3.772, 5.343, 5.657], [-5.036, 6.229, 5.656], [-7.548, 9.792, 5.656], [-1.253, 1.778, 5.652], [-6.292, 8.896, 5.653], [-6.297, 5.339, 5.654], [-8.808, 8.904, 5.656], [-7.552, 6.231, 5.655], [-2.51, 6.232, 5.651], [-2.517, 2.666, 5.653], [0.001, 2.669, 5.656], [-1.258, 5.336, 5.654], [-3.774, 8.009, 6.908], [-5.03, 7.12, 6.912], [-7.55, 7.122, 6.914], [0.006, 3.558, 6.91], [-3.774, 4.447, 6.908], [-5.037, 3.563, 6.91], [-10.068, 7.124, 6.914], [-6.29, 8.009, 6.912], [-2.514, 3.56, 6.909], [-1.252, 4.444, 6.907], [-8.809, 8.011, 6.913], [-1.256, 0.885, 6.909], [-5.03, 6.211, 8.168], [-6.296, 8.911, 8.17], [-6.291, 5.35, 8.168], [-3.773, 5.353, 8.163], [-7.552, 6.21, 8.172], [0.004, 2.655, 8.162], [-7.553, 9.779, 8.174], [-2.516, 6.214, 8.166], [1.263, 1.796, 8.173], [-2.515, 2.649, 8.159], [-1.258, 5.35, 8.168], [-1.254, 1.792, 8.169], [-6.285, 7.975, 9.365], [-3.775, 7.981, 9.363], [-5.027, 7.135, 9.37], [-3.77, 4.422, 9.365], [0.004, 3.581, 9.364], [-7.547, 7.146, 9.368], [-5.035, 3.586, 9.363], [-8.804, 7.988, 9.375], [-2.514, 3.576, 9.356], [0.006, 0.026, 9.378], [-1.258, 4.418, 9.366], [1.264, 4.421, 9.373], [-6.274, 8.496, 10.612], [-6.297, 4.933, 10.608], [-0.005, 3.058, 10.606], [-2.52, 3.073, 10.61], [-5.026, 6.634, 10.632], [-7.546, 6.644, 10.622], [-2.51, 6.625, 10.614], [-7.547, 10.194, 10.631], [-3.768, 4.925, 10.626], [-8.808, 8.501, 10.627], [-1.261, 4.914, 10.621], [-1.256, 1.358, 10.635], [0.129, 0.942, 13.737], [-6.801, 7.178, 13.736], [-0.503, 5.392, 13.739], [-3.654, 6.29, 13.741], [-5.641, 5.063, 14.697], [0.656, 3.28, 14.696], [-2.494, 4.172, 14.694], [-6.271, 9.513, 14.701], [-5.109, 7.373, 15.586], [-1.33, 2.031, 15.584], [-1.961, 6.482, 15.584], [-8.254, 8.262, 15.587], [-0.788, 4.319, 16.584], [-3.936, 5.21, 16.586], [-7.082, 6.1, 16.588], [2.358, 3.43, 16.588], [0.368, 2.172, 17.633], [-2.779, 3.062, 17.632], [-3.408, 7.513, 17.633], [-6.555, 8.403, 17.634], [0.9, 4.474, 18.595], [-2.247, 5.364, 18.594], [-5.394, 6.254, 18.596], [-8.541, 7.144, 18.596], [-1.069, 3.192, 19.578], [-4.216, 4.082, 19.578], [-4.846, 8.532, 19.579], [-7.993, 9.423, 19.579], [0.089, 1.038, 20.576], [-0.54, 5.489, 20.575], [-3.686, 6.378, 20.575], [-6.834, 7.269, 20.576], [0.62, 3.336, 21.573], [-2.526, 4.226, 21.573], [-5.674, 5.116, 21.572], [-6.304, 9.568, 21.573], [-1.348, 2.054, 22.557], [-1.977, 6.504, 22.556], [-5.124, 7.395, 22.556], [-8.273, 8.285, 22.556], [2.329, 3.465, 23.52], [-0.817, 4.356, 23.52], [-3.964, 5.245, 23.518], [-7.112, 6.136, 23.518]]}, "structure_relaxed_in_r2scan": {"lattice_angstrom": [[2.518, 3.561, 0.0], [-10.071, 7.121, 0.0], [2.369, -2.807, 41.568]], "species": ["Si", "Si", "Si", "Si", "Si", "Si", "Si", "Si", "W", "W", "W", "W", "Si", "Si", "Si", "Si", "F", "F", "F", "F", "F", "F", "F", "F", "F", "F", "F", "F", "C", "C", "C", "C", "C", "C", "C", "C", "C", "C", "C", "C", "C", "C", "C", "C", "C", "C", "C", "C", "C", "C", "C", "C", "C", "C", "C", "C", "C", "C", "C", "C", "C", "C", "C", "C", "C", "C", "C", "C", "C", "C", "C", "C", "C", "C", "C", "C", "C", "C", "C", "C", "C", "C", "C", "C", "C", "C", "C", "C", "C", "C", "C", "C", "C", "C", "C", "C", "C", "C", "C", "C", "C", "C", "C", "C", "C", "C", "C", "C", "C", "C", "C", "C", "C", "C", "C", "C", "C", "C", "C", "C", "C", "C", "C", "C", "C", "C", "C", "C", "C", "C", "C", "C", "C", "C", "C", "C", "C", "C", "C", "C", "C", "C", "C", "C", "C", "C", "C", "C", "C", "C", "C", "C", "C", "C", "C", "C", "C", "C", "C", "C", "C", "C", "C", "C", "C", "C", "C", "C", "C", "C", "C", "C", "C", "C", "C", "C", "C", "C", "C", "C", "C", "C", "C", "C", "C", "C", "C", "C", "C", "C", "C", "C", "C", "C", "C", "C", "C", "C", "C", "C", "C", "C", "C", "C", "C", "C", "C", "C", "C", "C", "C", "C", "C", "C", "C", "C", "C", "C", "C", "C", "F", "F", "F", "F", "F", "F", "F", "F", "F", "F", "F", "F", "Si", "Si", "Si", "Si", "W", "W", "W", "W", "Si", "Si", "Si", "Si", "Si", "Si", "Si", "Si", "W", "W", "W", "W", "Si", "Si", "Si", "Si", "Si", "Si", "Si", "Si", "W", "W", "W", "W", "Si", "Si", "Si", "Si", "Si", "Si", "Si", "Si", "W", "W", "W", "W"], "cartesian_positions_angstrom": [[-8.312, 6.787, -16.858], [1.13, 4.116, -16.858], [-5.165, 5.897, -16.858], [-2.018, 5.007, -16.858], [-7.765, 9.08, -15.866], [-0.841, 2.848, -15.866], [-4.618, 8.19, -15.866], [-3.989, 3.739, -15.865], [0.321, 0.725, -14.988], [-6.603, 6.957, -14.989], [-3.456, 6.067, -14.988], [-0.309, 5.176, -14.989], [-6.057, 9.286, -14.031], [0.866, 3.054, -14.031], [-5.429, 4.836, -14.031], [-2.281, 3.945, -14.033], [-1.26, 1.319, -10.627], [-6.295, 8.417, -10.618], [-5.042, 6.71, -10.624], [-6.301, 4.862, -10.619], [-3.774, 4.863, -10.622], [-7.555, 10.271, -10.619], [-2.515, 3.153, -10.619], [-2.518, 6.714, -10.622], [-8.809, 8.43, -10.625], [-7.556, 6.711, -10.619], [0.0, 3.15, -10.62], [-1.253, 4.871, -10.628], [-1.257, 1.81, -9.378], [1.26, 1.807, -9.379], [-7.553, 9.766, -9.376], [-5.038, 6.203, -9.381], [-7.558, 6.204, -9.377], [-6.297, 8.926, -9.376], [0.002, 2.644, -9.377], [-2.516, 2.644, -9.377], [-3.776, 5.37, -9.38], [-6.298, 5.37, -9.376], [-2.516, 6.204, -9.381], [-1.257, 5.369, -9.382], [-5.034, 7.13, -8.18], [-3.777, 7.998, -8.18], [-2.517, 3.574, -8.181], [1.259, 4.439, -8.18], [-0.001, 0.013, -8.178], [-8.812, 7.998, -8.18], [0.001, 3.572, -8.178], [-3.777, 4.437, -8.182], [-6.292, 7.995, -8.178], [-5.036, 3.572, -8.182], [-1.257, 4.438, -8.183], [-7.553, 7.133, -8.178], [-1.26, 1.782, -6.923], [-2.517, 6.232, -6.924], [-3.775, 5.34, -6.925], [-8.811, 8.902, -6.924], [-0.0, 2.669, -6.922], [-6.295, 5.34, -6.923], [-5.035, 6.228, -6.921], [-2.52, 2.671, -6.925], [-7.552, 9.791, -6.922], [-7.554, 6.228, -6.923], [-6.295, 8.9, -6.922], [-1.259, 5.341, -6.925], [1.26, 4.452, -5.665], [0.001, 3.561, -5.665], [-5.035, 3.56, -5.664], [-10.07, 7.121, -5.665], [-3.775, 4.449, -5.666], [-5.037, 7.12, -5.664], [-8.812, 8.012, -5.665], [-3.777, 8.009, -5.666], [-6.296, 8.01, -5.663], [-7.555, 7.119, -5.665], [-2.516, 3.56, -5.666], [-1.257, 4.451, -5.666], [-5.036, 6.229, -4.405], [-1.26, 1.781, -4.406], [-2.518, 6.23, -4.406], [-0.001, 2.671, -4.407], [-6.295, 8.902, -4.406], [-3.776, 5.34, -4.408], [1.258, 1.781, -4.406], [-7.553, 9.792, -4.406], [-6.295, 5.34, -4.408], [-7.553, 6.23, -4.406], [-1.258, 5.341, -4.407], [-2.518, 2.671, -4.407], [-7.553, 7.121, -3.147], [-6.294, 8.011, -3.147], [-2.518, 7.121, -3.147], [-3.777, 4.451, -3.147], [-5.036, 7.121, -3.147], [-3.777, 8.011, -3.147], [-2.518, 3.561, -3.147], [-1.259, 4.451, -3.147], [-7.553, 10.682, -3.147], [-8.812, 8.011, -3.147], [0.0, 3.561, -3.147], [-1.259, 0.89, -3.147], [-6.294, 8.902, -1.888], [-7.553, 6.231, -1.888], [-3.777, 5.341, -1.888], [-2.518, 6.231, -1.888], [-6.294, 5.341, -1.888], [-5.036, 6.231, -1.888], [-1.259, 5.341, -1.888], [-2.518, 2.67, -1.888], [-8.812, 8.902, -1.888], [-7.553, 9.792, -1.888], [-1.259, 1.78, -1.888], [0.0, 2.67, -1.888], [-7.553, 7.121, -0.629], [-6.294, 8.011, -0.629], [-2.518, 7.121, -0.629], [-3.777, 4.451, -0.629], [-5.036, 7.121, -0.629], [-3.777, 8.011, -0.629], [-2.518, 3.561, -0.629], [-1.259, 4.451, -0.629], [-7.553, 10.682, -0.629], [-8.812, 8.011, -0.629], [0.0, 3.561, -0.629], [1.259, 4.451, -0.629], [-6.294, 8.902, 0.629], [-7.553, 6.231, 0.629], [-3.777, 5.341, 0.629], [-2.518, 6.231, 0.629], [-6.294, 5.341, 0.629], [-5.036, 6.231, 0.629], [-1.259, 5.341, 0.629], [-2.518, 2.67, 0.629], [-8.812, 8.902, 0.629], [-7.553, 9.792, 0.629], [-1.259, 1.78, 0.629], [0.0, 2.67, 0.629], [-7.553, 7.121, 1.888], [-6.294, 8.011, 1.888], [-2.518, 7.121, 1.888], [-3.777, 4.451, 1.888], [-5.036, 7.121, 1.888], [-3.777, 8.011, 1.888], [-2.518, 3.561, 1.888], [-1.259, 4.451, 1.888], [-7.553, 10.682, 1.888], [-8.812, 8.011, 1.888], [0.0, 3.561, 1.888], [1.259, 4.451, 1.888], [-6.294, 8.902, 3.147], [-7.553, 6.231, 3.147], [-3.777, 5.341, 3.147], [-2.518, 6.231, 3.147], [-6.294, 5.341, 3.147], [-5.036, 6.231, 3.147], [-1.259, 5.341, 3.147], [-2.518, 2.67, 3.147], [-8.812, 8.902, 3.147], [-7.553, 9.792, 3.147], [-1.259, 1.78, 3.147], [0.0, 2.67, 3.147], [-3.777, 4.449, 4.405], [-8.811, 8.011, 4.406], [-3.777, 8.011, 4.406], [-2.518, 3.561, 4.406], [-5.036, 7.122, 4.406], [-7.553, 7.122, 4.406], [-6.294, 8.012, 4.407], [0.001, 0.001, 4.406], [1.26, 4.451, 4.407], [-2.519, 7.12, 4.407], [0.0, 3.562, 4.405], [-1.259, 4.451, 4.406], [-3.776, 5.338, 5.664], [-5.034, 6.23, 5.664], [-7.555, 9.79, 5.664], [-1.258, 1.78, 5.666], [-6.294, 8.903, 5.664], [-6.292, 5.339, 5.666], [-8.814, 8.9, 5.665], [-7.55, 6.23, 5.663], [-2.519, 6.231, 5.666], [-2.517, 2.669, 5.664], [0.0, 2.672, 5.663], [-1.26, 5.342, 5.665], [-3.776, 8.008, 6.924], [-5.036, 7.12, 6.922], [-7.552, 7.118, 6.922], [-0.003, 3.562, 6.921], [-3.775, 4.452, 6.926], [-5.032, 3.561, 6.923], [-10.068, 7.121, 6.921], [-6.294, 8.01, 6.921], [-2.518, 3.56, 6.922], [-1.262, 4.452, 6.923], [-8.809, 8.01, 6.924], [-1.259, 0.887, 6.922], [-5.035, 6.22, 8.181], [-6.293, 8.913, 8.178], [-6.293, 5.355, 8.178], [-3.777, 5.355, 8.182], [-7.553, 6.218, 8.18], [0.001, 2.659, 8.178], [-7.551, 9.778, 8.177], [-2.517, 6.22, 8.181], [1.259, 1.793, 8.179], [-2.517, 2.657, 8.179], [-1.258, 5.354, 8.18], [-1.258, 1.793, 8.176], [-6.295, 7.986, 9.38], [-3.777, 7.989, 9.38], [-5.036, 7.153, 9.378], [-3.776, 4.425, 9.38], [0.0, 3.59, 9.377], [-7.553, 7.148, 9.376], [-5.036, 3.59, 9.379], [-8.811, 7.983, 9.375], [-2.519, 3.587, 9.378], [0.002, 0.026, 9.376], [-1.26, 4.422, 9.377], [1.26, 4.423, 9.373], [-6.298, 8.491, 10.624], [-6.298, 4.932, 10.624], [-0.004, 3.093, 10.624], [-2.513, 3.08, 10.621], [-5.042, 6.645, 10.619], [-7.549, 6.637, 10.617], [-2.517, 6.648, 10.623], [-7.55, 10.201, 10.619], [-3.78, 4.932, 10.623], [-8.803, 8.49, 10.618], [-1.257, 4.929, 10.62], [-1.263, 1.37, 10.615], [0.1, 0.937, 13.914], [-6.824, 7.169, 13.915], [-0.529, 5.388, 13.916], [-3.677, 6.279, 13.916], [-5.649, 5.047, 14.869], [0.645, 3.266, 14.869], [-2.502, 4.156, 14.87], [-6.279, 9.497, 14.869], [-5.116, 7.375, 15.747], [-1.34, 2.033, 15.747], [-1.969, 6.484, 15.747], [-8.264, 8.265, 15.747], [-0.793, 4.327, 16.738], [-3.94, 5.218, 16.738], [-7.087, 6.108, 16.737], [2.354, 3.437, 16.737], [0.368, 2.169, 17.781], [-2.78, 3.059, 17.781], [-3.409, 7.51, 17.781], [-6.556, 8.4, 17.781], [0.903, 4.468, 18.745], [-2.244, 5.358, 18.745], [-5.392, 6.248, 18.745], [-8.539, 7.138, 18.745], [-1.068, 3.192, 19.722], [-4.216, 4.083, 19.722], [-4.845, 8.533, 19.722], [-7.992, 9.424, 19.722], [0.094, 1.039, 20.723], [-0.535, 5.489, 20.723], [-3.682, 6.38, 20.722], [-6.83, 7.27, 20.723], [0.627, 3.336, 21.723], [-2.52, 4.226, 21.723], [-5.667, 5.116, 21.723], [-6.297, 9.567, 21.723], [-1.344, 2.06, 22.7], [-1.974, 6.511, 22.7], [-5.121, 7.401, 22.7], [-8.268, 8.291, 22.7], [2.338, 3.469, 23.666], [-0.809, 4.359, 23.666], [-3.956, 5.249, 23.665], [-7.103, 6.139, 23.666]]}}], "run_times": ["structure search with the learned potential PET-MAD, 4 runs (240 to 276 atoms): 1,811 to 2,111 s each on 16 vCPUs (AMD EPYC).", "r²SCAN relaxation in our DFT code, 4 runs (240 to 276 atoms): 520 to 1,608 s each on 16 vCPUs (AMD EPYC, Intel Xeon).", "r²SCAN single point in our DFT code, 4 runs (240 to 276 atoms): 553 to 1,984 s each on 16 vCPUs (AMD EPYC, Intel Xeon)."]}